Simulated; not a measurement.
{"material": "Ir in W at 600 K", "family": "solutes at the grain boundaries of liners, plugs and other chip metals", "design": {"metal": "W", "solute": "Ir", "kelvin": 600}, "subject": "A solute's segregation to high-angle grain boundaries of a metal", "method": "The DFT code: r²SCAN with PAW at 420 eV and Gaussian smearing of 0.2 eV, extrapolated to none, with spin where the host is Co, and a starting spin on solutes that may keep one. One solute lies in a crystal of 96 to 128 atoms, or at one of three high-angle boundaries in a periodic bicrystal of 80 to 112. The learned potential PET-OMat (or PET-MAD, for Ti, and for O and F in Co, Mo and W) picks up to four sites at each, and DFT relaxes them. The boundaries' widths, the harmonic vibrations and the thermal expansion come from such a potential. White and Coghlan's isotherm combines the sites. Each energy is corrected, from DFT's stress, for the strain that the cell would release if the grain could swell or the boundary widen. The boundary's stiffness is the potential's.", "check_against_measurements": {"summary": "No usable free energy of one solute was found measured in any of these metals, so the checks are on others. On fourteen pairs in Cu, Ni, Al, Pt and Nb, the change between two solutes was 0.28 eV off, against 0.46 for predicting no change, and on ten in Fe it was 0.55 against 0.35, mostly since P and S were 1.1 and 0.7 eV too strong, with nearly every large change in the right direction. The measured values were about 0.6 of ours, so the error grows with the strength. Four pairs in hcp metals were checked, which is too few for a verdict. Ca and Y in Mg (−0.37 and −0.25 eV) were near the −0.32 and −0.27 that we derived from single boundaries' profiles (Mouhib 2024, whose own value from the peak is about −0.16, and Robson 2016). Co and Cr in Zr were too strong by 1.2 and 0.5 eV, against tracer diffusion's −0.07 and 0 (Corvalán Moya 2007), and the cause is unchecked. In an as-grown Ru film, which needn't be at equilibrium, one impurity that segregates in our calculation wasn't enriched at the boundaries (Wang and co-workers). Nothing checks the deepest site or the added volume, and the clean boundaries' energies, which the reports print, failed a check against hot metals, by threefold in W and Mo.", "properties": {"free energy of segregation to the boundaries": {"bar": "unchecked", "least_change_taken_as_resolved": "0.7 eV"}}, "failed": {"a clean boundary's energy": "an error in a change of 0.60 in the logarithm, against a bar of 0.30 and 0.50 for predicting no change"}}, "limits": "Three ordered boundaries stand for a polycrystal's. The sites fill independently, so solutes neither attract nor repel one another, beyond their own images 5 to 10 Å away. Whether the solute would dissolve or precipitate isn't tested. A site is set aside if the boundary rebuilds around it and stays so without the solute. In the small cell one grain can slide about 1 Å towards a solute. Such sites are kept, and their number is rough. A solute with no preference comes out near −0.05 eV, since the sites that are counted can make several monolayers. The boundaries in Ti, hcp Co and Au include twins or other boundaries of low energy, since some that are more general rebuild in the potential. r²SCAN in the DFT code gives hcp Co a fault of −75 mJ/m², against a measured 27 (Korner 1983), and magnetises Pd, which is held nonmagnetic here. The causes are unchecked. A solute with spin starts from one state in each cell, and no lower one is sought. In test cells of non-magnetic metals, of which only Cu's had a grain boundary, other starts lowered none by more than 0.13 eV, except Co in Au (0.7 eV). At the twist boundaries of Ti and hcp Co, the k-mesh lacks some of the cell's symmetry along its long axis, which the DFT code may warn of. The effect wasn't measured.", "values": [{"property": "volume that one dissolved atom adds", "value": -1.354, "unit": "Å³"}, {"property": "free energy of segregation to the boundaries", "value": -1.777, "unit": "eV"}, {"property": "segregation energy at the deepest site that was calculated", "value": -2.347, "unit": "eV"}], "free_energy_of_segregation_eV_by_kelvin": {"400": -1.844, "500": -1.81, "600": -1.777, "700": -1.745, "800": -1.714, "900": -1.683}, "report": "W is bcc here, with a = 3.169 Å and a bulk modulus of 320 GPa.\nIn the grain, Ir (in place of one W, 14 neighbours at 2.77–3.13 Å and the next at 4.48) changes the volume by -1.35 Å³, or -9% of one W atom's. The learned potential PET-OMat relaxed that cell, and r²SCAN relaxed it further.\nThe energy to move one Ir from the grain to each site, without vibrations, so that a negative one attracts it. The learned potential PET-OMat picked and first relaxed these sites, and r²SCAN in the DFT code relaxed them further wherever its forces asked for that. A site's number names a place in that clean boundary, and is the same for every solute in this metal. Its count can take in other sites that are nearly alike.\n  Σ3(111) tilt, clean 2.58 J/m² at 0 K:\n    -1.89 eV, counted as 11.5 sites/nm² (in place of one W, 0.1 Å from site 1, with like sites only 2.49 Å apart, 11 neighbours at 2.50–2.97 Å and the next at 4.22)\n    -1.43 eV, counted as 5.7 sites/nm² (in place of one W, 0.0 Å from site 3, 14 neighbours at 2.87–3.25 Å and the next at 4.48)\n  Σ5(310) tilt, clean 2.38 J/m² at 0 K:\n    -1.32 eV, counted as 12.6 sites/nm² (in place of one W, 0.1 Å from site 1, with like sites only 2.57 Å apart, 12 neighbours at 2.55–3.26 Å and the next at 3.64)\n    -0.97 eV, counted as 6.3 sites/nm² (in place of one W, 0.2 Å from site 2, 14 neighbours at 2.63–3.42 Å and the next at 4.12)\n  Σ5(210) tilt, clean 2.93 J/m² at 0 K:\n    -2.35 eV, counted as 4.5 sites/nm² (in place of one W, 0.2 Å from site 2, 12 neighbours at 2.57–3.20 Å and the next at 4.22)\n    -2.10 eV, counted as 4.5 sites/nm² (in place of one W, 0.1 Å from site 4, 12 neighbours at 2.53–3.21 Å and the next at 4.07)\n    -2.03 eV, counted as 4.5 sites/nm² (in place of one W, 0.1 Å from site 1, 12 neighbours at 2.52–3.18 Å and the next at 4.12)\n    Sites set aside, since the metal stayed rebuilt in the potential once the solute was gone: 3.\nTo the three boundaries together, at 600 K and a quarter of a monolayer, the free energy of segregation is -1.78 eV. It would be -1.98 without the vibrations and thermal expansion, which are the learned potential's, on the structures that it relaxed.", "cells": [{"cell": "clean grain", "k_mesh": [6, 6, 6], "energy_eV": -1330853.9643856292, "stress_GPa": [[0.0317, 0.0, -0.0], [0.0, 0.0317, 0.0], [-0.0, 0.0, 0.0317]], "total_site_moment_bohr_magnetons": 0.0, "start_made_by": "the ideal lattice", "start_angstrom": {"symbols": ["W", "W", "W", "W", "W", "W", "W", "W", "W", "W", "W", "W", "W", "W", "W", "W", "W", "W", "W", "W", "W", "W", "W", "W", "W", "W", "W", "W", "W", "W", "W", "W", "W", "W", "W", "W", "W", "W", "W", "W", "W", "W", "W", "W", "W", "W", "W", "W", "W", "W", "W", "W", "W", "W", "W", "W", "W", "W", "W", "W", "W", "W", "W", "W", "W", "W", "W", "W", "W", "W", "W", "W", "W", "W", "W", "W", "W", "W", "W", "W", "W", "W", "W", "W", "W", "W", "W", "W", "W", "W", "W", "W", "W", "W", "W", "W", "W", "W", "W", "W", "W", "W", "W", "W", "W", "W", "W", "W", "W", "W", "W", "W", "W", "W", "W", "W", "W", "W", "W", "W", "W", "W", "W", "W", "W", "W", "W", "W"], "cell": [[12.6752, 0.0, 0.0], [0.0, 12.6752, 0.0], [0.0, 0.0, 12.6752]], "positions": [[0.0, 0.0, 0.0], [1.5844, 1.5844, 1.5844], [0.0, 0.0, 3.1688], [1.5844, 1.5844, 4.7532], [0.0, 0.0, 6.3376], [1.5844, 1.5844, 7.922], [0.0, 0.0, 9.5064], [1.5844, 1.5844, 11.0908], [0.0, 3.1688, 0.0], [1.5844, 4.7532, 1.5844], [0.0, 3.1688, 3.1688], [1.5844, 4.7532, 4.7532], [0.0, 3.1688, 6.3376], [1.5844, 4.7532, 7.922], [0.0, 3.1688, 9.5064], [1.5844, 4.7532, 11.0908], [0.0, 6.3376, 0.0], [1.5844, 7.922, 1.5844], [0.0, 6.3376, 3.1688], [1.5844, 7.922, 4.7532], [0.0, 6.3376, 6.3376], [1.5844, 7.922, 7.922], [0.0, 6.3376, 9.5064], [1.5844, 7.922, 11.0908], [0.0, 9.5064, 0.0], [1.5844, 11.0908, 1.5844], [0.0, 9.5064, 3.1688], [1.5844, 11.0908, 4.7532], [0.0, 9.5064, 6.3376], [1.5844, 11.0908, 7.922], [0.0, 9.5064, 9.5064], [1.5844, 11.0908, 11.0908], [3.1688, 0.0, 0.0], [4.7532, 1.5844, 1.5844], [3.1688, 0.0, 3.1688], [4.7532, 1.5844, 4.7532], [3.1688, 0.0, 6.3376], [4.7532, 1.5844, 7.922], [3.1688, 0.0, 9.5064], [4.7532, 1.5844, 11.0908], [3.1688, 3.1688, 0.0], [4.7532, 4.7532, 1.5844], [3.1688, 3.1688, 3.1688], [4.7532, 4.7532, 4.7532], [3.1688, 3.1688, 6.3376], [4.7532, 4.7532, 7.922], [3.1688, 3.1688, 9.5064], [4.7532, 4.7532, 11.0908], [3.1688, 6.3376, 0.0], [4.7532, 7.922, 1.5844], [3.1688, 6.3376, 3.1688], [4.7532, 7.922, 4.7532], [3.1688, 6.3376, 6.3376], [4.7532, 7.922, 7.922], [3.1688, 6.3376, 9.5064], [4.7532, 7.922, 11.0908], [3.1688, 9.5064, 0.0], [4.7532, 11.0908, 1.5844], [3.1688, 9.5064, 3.1688], [4.7532, 11.0908, 4.7532], [3.1688, 9.5064, 6.3376], [4.7532, 11.0908, 7.922], [3.1688, 9.5064, 9.5064], [4.7532, 11.0908, 11.0908], [6.3376, 0.0, 0.0], [7.922, 1.5844, 1.5844], [6.3376, 0.0, 3.1688], [7.922, 1.5844, 4.7532], [6.3376, 0.0, 6.3376], [7.922, 1.5844, 7.922], [6.3376, 0.0, 9.5064], [7.922, 1.5844, 11.0908], [6.3376, 3.1688, 0.0], [7.922, 4.7532, 1.5844], [6.3376, 3.1688, 3.1688], [7.922, 4.7532, 4.7532], [6.3376, 3.1688, 6.3376], [7.922, 4.7532, 7.922], [6.3376, 3.1688, 9.5064], [7.922, 4.7532, 11.0908], [6.3376, 6.3376, 0.0], [7.922, 7.922, 1.5844], [6.3376, 6.3376, 3.1688], [7.922, 7.922, 4.7532], [6.3376, 6.3376, 6.3376], [7.922, 7.922, 7.922], [6.3376, 6.3376, 9.5064], [7.922, 7.922, 11.0908], [6.3376, 9.5064, 0.0], [7.922, 11.0908, 1.5844], [6.3376, 9.5064, 3.1688], [7.922, 11.0908, 4.7532], [6.3376, 9.5064, 6.3376], [7.922, 11.0908, 7.922], [6.3376, 9.5064, 9.5064], [7.922, 11.0908, 11.0908], [9.5064, 0.0, 0.0], [11.0908, 1.5844, 1.5844], [9.5064, 0.0, 3.1688], [11.0908, 1.5844, 4.7532], [9.5064, 0.0, 6.3376], [11.0908, 1.5844, 7.922], [9.5064, 0.0, 9.5064], [11.0908, 1.5844, 11.0908], [9.5064, 3.1688, 0.0], [11.0908, 4.7532, 1.5844], [9.5064, 3.1688, 3.1688], [11.0908, 4.7532, 4.7532], [9.5064, 3.1688, 6.3376], [11.0908, 4.7532, 7.922], [9.5064, 3.1688, 9.5064], [11.0908, 4.7532, 11.0908], [9.5064, 6.3376, 0.0], [11.0908, 7.922, 1.5844], [9.5064, 6.3376, 3.1688], [11.0908, 7.922, 4.7532], [9.5064, 6.3376, 6.3376], [11.0908, 7.922, 7.922], [9.5064, 6.3376, 9.5064], [11.0908, 7.922, 11.0908], [9.5064, 9.5064, 0.0], [11.0908, 11.0908, 1.5844], [9.5064, 9.5064, 3.1688], [11.0908, 11.0908, 4.7532], [9.5064, 9.5064, 6.3376], [11.0908, 11.0908, 7.922], [9.5064, 9.5064, 9.5064], [11.0908, 11.0908, 11.0908]]}, "relaxed_by_dft_angstrom": {"symbols": ["W", "W", "W", "W", "W", "W", "W", "W", "W", "W", "W", "W", "W", "W", "W", "W", "W", "W", "W", "W", "W", "W", "W", "W", "W", "W", "W", "W", "W", "W", "W", "W", "W", "W", "W", "W", "W", "W", "W", "W", "W", "W", "W", "W", "W", "W", "W", "W", "W", "W", "W", "W", "W", "W", "W", "W", "W", "W", "W", "W", "W", "W", "W", "W", "W", "W", "W", "W", "W", "W", "W", "W", "W", "W", "W", "W", "W", "W", "W", "W", "W", "W", "W", "W", "W", "W", "W", "W", "W", "W", "W", "W", "W", "W", "W", "W", "W", "W", "W", "W", "W", "W", "W", "W", "W", "W", "W", "W", "W", "W", "W", "W", "W", "W", "W", "W", "W", "W", "W", "W", "W", "W", "W", "W", "W", "W", "W", "W"], "cell": [[12.6752, 0.0, 0.0], [0.0, 12.6752, 0.0], [0.0, 0.0, 12.6752]], "positions": [[-0.0, -0.0, -0.0], [1.5844, 1.5844, 1.5844], [-0.0, -0.0, 3.1688], [1.5844, 1.5844, 4.7532], [-0.0, -0.0, 6.3376], [1.5844, 1.5844, 7.922], [-0.0, -0.0, 9.5064], [1.5844, 1.5844, 11.0908], [-0.0, 3.1688, -0.0], [1.5844, 4.7532, 1.5844], [-0.0, 3.1688, 3.1688], [1.5844, 4.7532, 4.7532], [-0.0, 3.1688, 6.3376], [1.5844, 4.7532, 7.922], [-0.0, 3.1688, 9.5064], [1.5844, 4.7532, 11.0908], [-0.0, 6.3376, -0.0], [1.5844, 7.922, 1.5844], [-0.0, 6.3376, 3.1688], [1.5844, 7.922, 4.7532], [-0.0, 6.3376, 6.3376], [1.5844, 7.922, 7.922], [-0.0, 6.3376, 9.5064], [1.5844, 7.922, 11.0908], [-0.0, 9.5064, -0.0], [1.5844, 11.0908, 1.5844], [-0.0, 9.5064, 3.1688], [1.5844, 11.0908, 4.7532], [-0.0, 9.5064, 6.3376], [1.5844, 11.0908, 7.922], [-0.0, 9.5064, 9.5064], [1.5844, 11.0908, 11.0908], [3.1688, -0.0, -0.0], [4.7532, 1.5844, 1.5844], [3.1688, -0.0, 3.1688], [4.7532, 1.5844, 4.7532], [3.1688, -0.0, 6.3376], [4.7532, 1.5844, 7.922], [3.1688, -0.0, 9.5064], [4.7532, 1.5844, 11.0908], [3.1688, 3.1688, -0.0], [4.7532, 4.7532, 1.5844], [3.1688, 3.1688, 3.1688], [4.7532, 4.7532, 4.7532], [3.1688, 3.1688, 6.3376], [4.7532, 4.7532, 7.922], [3.1688, 3.1688, 9.5064], [4.7532, 4.7532, 11.0908], [3.1688, 6.3376, -0.0], [4.7532, 7.922, 1.5844], [3.1688, 6.3376, 3.1688], [4.7532, 7.922, 4.7532], [3.1688, 6.3376, 6.3376], [4.7532, 7.922, 7.922], [3.1688, 6.3376, 9.5064], [4.7532, 7.922, 11.0908], [3.1688, 9.5064, -0.0], [4.7532, 11.0908, 1.5844], [3.1688, 9.5064, 3.1688], [4.7532, 11.0908, 4.7532], [3.1688, 9.5064, 6.3376], [4.7532, 11.0908, 7.922], [3.1688, 9.5064, 9.5064], [4.7532, 11.0908, 11.0908], [6.3376, -0.0, -0.0], [7.922, 1.5844, 1.5844], [6.3376, -0.0, 3.1688], [7.922, 1.5844, 4.7532], [6.3376, -0.0, 6.3376], [7.922, 1.5844, 7.922], [6.3376, -0.0, 9.5064], [7.922, 1.5844, 11.0908], [6.3376, 3.1688, -0.0], [7.922, 4.7532, 1.5844], [6.3376, 3.1688, 3.1688], [7.922, 4.7532, 4.7532], [6.3376, 3.1688, 6.3376], [7.922, 4.7532, 7.922], [6.3376, 3.1688, 9.5064], [7.922, 4.7532, 11.0908], [6.3376, 6.3376, -0.0], [7.922, 7.922, 1.5844], [6.3376, 6.3376, 3.1688], [7.922, 7.922, 4.7532], [6.3376, 6.3376, 6.3376], [7.922, 7.922, 7.922], [6.3376, 6.3376, 9.5064], [7.922, 7.922, 11.0908], [6.3376, 9.5064, -0.0], [7.922, 11.0908, 1.5844], [6.3376, 9.5064, 3.1688], [7.922, 11.0908, 4.7532], [6.3376, 9.5064, 6.3376], [7.922, 11.0908, 7.922], [6.3376, 9.5064, 9.5064], [7.922, 11.0908, 11.0908], [9.5064, -0.0, -0.0], [11.0908, 1.5844, 1.5844], [9.5064, -0.0, 3.1688], [11.0908, 1.5844, 4.7532], [9.5064, -0.0, 6.3376], [11.0908, 1.5844, 7.922], [9.5064, -0.0, 9.5064], [11.0908, 1.5844, 11.0908], [9.5064, 3.1688, -0.0], [11.0908, 4.7532, 1.5844], [9.5064, 3.1688, 3.1688], [11.0908, 4.7532, 4.7532], [9.5064, 3.1688, 6.3376], [11.0908, 4.7532, 7.922], [9.5064, 3.1688, 9.5064], [11.0908, 4.7532, 11.0908], [9.5064, 6.3376, -0.0], [11.0908, 7.922, 1.5844], [9.5064, 6.3376, 3.1688], [11.0908, 7.922, 4.7532], [9.5064, 6.3376, 6.3376], [11.0908, 7.922, 7.922], [9.5064, 6.3376, 9.5064], [11.0908, 7.922, 11.0908], [9.5064, 9.5064, -0.0], [11.0908, 11.0908, 1.5844], [9.5064, 9.5064, 3.1688], [11.0908, 11.0908, 4.7532], [9.5064, 9.5064, 6.3376], [11.0908, 11.0908, 7.922], [9.5064, 9.5064, 9.5064], [11.0908, 11.0908, 11.0908]]}}, {"cell": "grain with one Ir", "site": "in place of one W, 14 neighbours at 2.77–3.13 Å and the next at 4.48", "energy_from_the_grain_eV": 0.0, "k_mesh": [6, 6, 6], "energy_eV": -1332404.5772074782, "stress_GPa": [[0.2444, 0.0, -0.0], [0.0, 0.2444, -0.0], [-0.0, -0.0, 0.2444]], "total_site_moment_bohr_magnetons": 0.0, "start_made_by": "relaxation in the learned potential PET-OMat", "start_angstrom": {"symbols": ["Ir", "W", "W", "W", "W", "W", "W", "W", "W", "W", "W", "W", "W", "W", "W", "W", "W", "W", "W", "W", "W", "W", "W", "W", "W", "W", "W", "W", "W", "W", "W", "W", "W", "W", "W", "W", "W", "W", "W", "W", "W", "W", "W", "W", "W", "W", "W", "W", "W", "W", "W", "W", "W", "W", "W", "W", "W", "W", "W", "W", "W", "W", "W", "W", "W", "W", "W", "W", "W", "W", "W", "W", "W", "W", "W", "W", "W", "W", "W", "W", "W", "W", "W", "W", "W", "W", "W", "W", "W", "W", "W", "W", "W", "W", "W", "W", "W", "W", "W", "W", "W", "W", "W", "W", "W", "W", "W", "W", "W", "W", "W", "W", "W", "W", "W", "W", "W", "W", "W", "W", "W", "W", "W", "W", "W", "W", "W", "W"], "cell": [[12.6752, 0.0, 0.0], [0.0, 12.6752, 0.0], [0.0, 0.0, 12.6752]], "positions": [[0.000457, 0.001355, 0.004553], [1.60499, 1.605888, 1.609085], [0.000457, 0.001355, 3.137903], [1.583079, 1.583977, 4.756935], [0.000457, 0.001355, 6.342153], [1.583079, 1.583977, 7.927371], [0.000457, 0.001355, 9.546403], [1.60499, 1.605888, 11.07522], [0.000457, 3.134705, 0.004553], [1.583079, 4.753737, 1.587174], [0.000457, 3.167177, 3.170374], [1.58418, 4.754096, 4.757293], [0.000457, 3.167361, 6.342153], [1.58418, 4.754096, 7.927012], [0.000457, 3.167177, 9.513932], [1.583079, 4.753737, 11.097131], [0.000457, 6.338955, 0.004553], [1.583079, 7.924174, 1.587174], [0.000457, 6.338955, 3.170558], [1.58418, 7.923815, 4.757293], [0.000457, 6.338955, 6.342153], [1.58418, 7.923815, 7.927012], [0.000457, 6.338955, 9.513748], [1.583079, 7.924174, 11.097131], [0.000457, 9.543206, 0.004553], [1.60499, 11.072023, 1.609085], [0.000457, 9.510734, 3.170374], [1.583079, 11.093934, 4.756935], [0.000457, 9.51055, 6.342153], [1.583079, 11.093934, 7.927371], [0.000457, 9.510734, 9.513932], [1.60499, 11.072023, 11.07522], [3.133807, 0.001355, 0.004553], [4.752839, 1.583977, 1.587174], [3.166278, 0.001355, 3.170374], [4.753198, 1.585078, 4.757293], [3.166462, 0.001355, 6.342153], [4.753198, 1.585078, 7.927012], [3.166278, 0.001355, 9.513932], [4.752839, 1.583977, 11.097131], [3.166278, 3.167177, 0.004553], [4.753198, 4.754096, 1.588276], [3.174418, 3.175316, 3.178513], [4.75359, 4.754488, 4.757685], [3.168705, 3.169604, 6.342153], [4.75359, 4.754488, 7.92662], [3.174418, 3.175316, 9.505792], [4.753198, 4.754096, 11.09603], [3.166462, 6.338955, 0.004553], [4.753198, 7.923815, 1.588276], [3.168705, 6.338955, 3.172801], [4.75359, 7.923423, 4.757685], [3.16977, 6.338955, 6.342153], [4.75359, 7.923423, 7.92662], [3.168705, 6.338955, 9.511505], [4.753198, 7.923815, 11.09603], [3.166278, 9.510734, 0.004553], [4.752839, 11.093934, 1.587174], [3.174418, 9.502595, 3.178513], [4.753198, 11.092833, 4.757293], [3.168705, 9.508307, 6.342153], [4.753198, 11.092833, 7.927012], [3.174418, 9.502595, 9.505792], [4.752839, 11.093934, 11.097131], [6.338057, 0.001355, 0.004553], [7.923275, 1.583977, 1.587174], [6.338057, 0.001355, 3.170558], [7.922917, 1.585078, 4.757293], [6.338057, 0.001355, 6.342153], [7.922917, 1.585078, 7.927012], [6.338057, 0.001355, 9.513748], [7.923275, 1.583977, 11.097131], [6.338057, 3.167361, 0.004553], [7.922917, 4.754096, 1.588276], [6.338057, 3.169604, 3.172801], [7.922525, 4.754488, 4.757685], [6.338057, 3.170668, 6.342153], [7.922525, 4.754488, 7.92662], [6.338057, 3.169604, 9.511505], [7.922917, 4.754096, 11.09603], [6.338057, 6.338955, 0.004553], [7.922917, 7.923815, 1.588276], [6.338057, 6.338955, 3.173865], [7.922525, 7.923423, 4.757685], [6.338057, 6.338955, 6.342153], [7.922525, 7.923423, 7.92662], [6.338057, 6.338955, 9.51044], [7.922917, 7.923815, 11.09603], [6.338057, 9.51055, 0.004553], [7.923275, 11.093934, 1.587174], [6.338057, 9.508307, 3.172801], [7.922917, 11.092833, 4.757293], [6.338057, 9.507243, 6.342153], [7.922917, 11.092833, 7.927012], [6.338057, 9.508307, 9.511505], [7.923275, 11.093934, 11.097131], [9.542307, 0.001355, 0.004553], [11.071125, 1.605888, 1.609085], [9.509836, 0.001355, 3.170374], [11.093036, 1.583977, 4.756935], [9.509652, 0.001355, 6.342153], [11.093036, 1.583977, 7.927371], [9.509836, 0.001355, 9.513932], [11.071125, 1.605888, 11.07522], [9.509836, 3.167177, 0.004553], [11.093036, 4.753737, 1.587174], [9.501697, 3.175316, 3.178513], [11.091934, 4.754096, 4.757293], [9.507409, 3.169604, 6.342153], [11.091934, 4.754096, 7.927012], [9.501697, 3.175316, 9.505792], [11.093036, 4.753737, 11.097131], [9.509652, 6.338955, 0.004553], [11.093036, 7.924174, 1.587174], [9.507409, 6.338955, 3.172801], [11.091934, 7.923815, 4.757293], [9.506345, 6.338955, 6.342153], [11.091934, 7.923815, 7.927012], [9.507409, 6.338955, 9.511505], [11.093036, 7.924174, 11.097131], [9.509836, 9.510734, 0.004553], [11.071125, 11.072023, 1.609085], [9.501697, 9.502595, 3.178513], [11.093036, 11.093934, 4.756935], [9.507409, 9.508307, 6.342153], [11.093036, 11.093934, 7.927371], [9.501697, 9.502595, 9.505792], [11.071125, 11.072023, 11.07522]]}, "relaxed_by_dft_angstrom": {"symbols": ["Ir", "W", "W", "W", "W", "W", "W", "W", "W", "W", "W", "W", "W", "W", "W", "W", "W", "W", "W", "W", "W", "W", "W", "W", "W", "W", "W", "W", "W", "W", "W", "W", "W", "W", "W", "W", "W", "W", "W", "W", "W", "W", "W", "W", "W", "W", "W", "W", "W", "W", "W", "W", "W", "W", "W", "W", "W", "W", "W", "W", "W", "W", "W", "W", "W", "W", "W", "W", "W", "W", "W", "W", "W", "W", "W", "W", "W", "W", "W", "W", "W", "W", "W", "W", "W", "W", "W", "W", "W", "W", "W", "W", "W", "W", "W", "W", "W", "W", "W", "W", "W", "W", "W", "W", "W", "W", "W", "W", "W", "W", "W", "W", "W", "W", "W", "W", "W", "W", "W", "W", "W", "W", "W", "W", "W", "W", "W", "W"], "cell": [[12.6752, 0.0, 0.0], [0.0, 12.6752, 0.0], [0.0, 0.0, 12.6752]], "positions": [[0.000457, 0.001355, 0.004553], [1.599444, 1.600342, 1.603539], [0.000457, 0.001355, 3.138639], [1.584287, 1.585185, 4.758133], [0.000457, 0.001355, 6.342153], [1.584287, 1.585185, 7.926173], [0.000457, 0.001355, 9.545667], [1.599444, 1.600342, 11.080766], [0.000457, 3.135441, 0.004553], [1.584287, 4.754936, 1.588382], [0.000457, 3.167178, 3.170375], [1.583329, 4.755225, 4.758422], [0.000457, 3.168952, 6.342153], [1.583329, 4.755225, 7.925883], [0.000457, 3.167178, 9.51393], [1.584287, 4.754936, 11.095923], [0.000457, 6.338955, 0.004553], [1.584287, 7.922975, 1.588382], [0.000457, 6.338955, 3.172149], [1.583329, 7.922686, 4.758422], [0.000457, 6.338955, 6.342153], [1.583329, 7.922686, 7.925883], [0.000457, 6.338955, 9.512156], [1.584287, 7.922975, 11.095923], [0.000457, 9.54247, 0.004553], [1.599444, 11.077569, 1.603539], [0.000457, 9.510733, 3.170375], [1.584287, 11.092726, 4.758133], [0.000457, 9.508959, 6.342153], [1.584287, 11.092726, 7.926173], [0.000457, 9.510733, 9.51393], [1.599444, 11.077569, 11.080766], [3.134543, 0.001355, 0.004553], [4.754037, 1.585185, 1.588382], [3.16628, 0.001355, 3.170375], [4.754327, 1.584227, 4.758422], [3.168054, 0.001355, 6.342153], [4.754327, 1.584227, 7.925883], [3.16628, 0.001355, 9.51393], [4.754037, 1.585185, 11.095923], [3.16628, 3.167178, 0.004553], [4.754327, 4.755225, 1.587424], [3.172101, 3.172999, 3.176197], [4.752919, 4.753817, 4.757015], [3.168399, 3.169297, 6.342153], [4.752919, 4.753817, 7.927291], [3.172101, 3.172999, 9.508109], [4.754327, 4.755225, 11.096881], [3.168054, 6.338955, 0.004553], [4.754327, 7.922686, 1.587424], [3.168399, 6.338955, 3.172494], [4.752919, 7.924093, 4.757015], [3.169856, 6.338955, 6.342153], [4.752919, 7.924093, 7.927291], [3.168399, 6.338955, 9.511811], [4.754327, 7.922686, 11.096881], [3.16628, 9.510733, 0.004553], [4.754037, 11.092726, 1.588382], [3.172101, 9.504912, 3.176197], [4.754327, 11.093684, 4.758422], [3.168399, 9.508614, 6.342153], [4.754327, 11.093684, 7.925883], [3.172101, 9.504912, 9.508109], [4.754037, 11.092726, 11.095923], [6.338057, 0.001355, 0.004553], [7.922077, 1.585185, 1.588382], [6.338057, 0.001355, 3.172149], [7.921788, 1.584227, 4.758422], [6.338057, 0.001355, 6.342153], [7.921788, 1.584227, 7.925883], [6.338057, 0.001355, 9.512156], [7.922077, 1.585185, 11.095923], [6.338057, 3.168952, 0.004553], [7.921788, 4.755225, 1.587424], [6.338057, 3.169297, 3.172494], [7.923195, 4.753817, 4.757015], [6.338057, 3.170754, 6.342153], [7.923195, 4.753817, 7.927291], [6.338057, 3.169297, 9.511811], [7.921788, 4.755225, 11.096881], [6.338057, 6.338955, 0.004553], [7.921788, 7.922686, 1.587424], [6.338057, 6.338955, 3.173951], [7.923195, 7.924093, 4.757015], [6.338057, 6.338955, 6.342153], [7.923195, 7.924093, 7.927291], [6.338057, 6.338955, 9.510354], [7.921788, 7.922686, 11.096881], [6.338057, 9.508959, 0.004553], [7.922077, 11.092726, 1.588382], [6.338057, 9.508614, 3.172494], [7.921788, 11.093684, 4.758422], [6.338057, 9.507157, 6.342153], [7.921788, 11.093684, 7.925883], [6.338057, 9.508614, 9.511811], [7.922077, 11.092726, 11.095923], [9.541571, 0.001355, 0.004553], [11.076671, 1.600342, 1.603539], [9.509835, 0.001355, 3.170375], [11.091828, 1.585185, 4.758133], [9.508061, 0.001355, 6.342153], [11.091828, 1.585185, 7.926173], [9.509835, 0.001355, 9.51393], [11.076671, 1.600342, 11.080766], [9.509835, 3.167178, 0.004553], [11.091828, 4.754936, 1.588382], [9.504013, 3.172999, 3.176197], [11.092786, 4.755225, 4.758422], [9.507716, 3.169297, 6.342153], [11.092786, 4.755225, 7.925883], [9.504013, 3.172999, 9.508109], [11.091828, 4.754936, 11.095923], [9.508061, 6.338955, 0.004553], [11.091828, 7.922975, 1.588382], [9.507716, 6.338955, 3.172494], [11.092786, 7.922686, 4.758422], [9.506259, 6.338955, 6.342153], [11.092786, 7.922686, 7.925883], [9.507716, 6.338955, 9.511811], [11.091828, 7.922975, 11.095923], [9.509835, 9.510733, 0.004553], [11.076671, 11.077569, 1.603539], [9.504013, 9.504912, 3.176197], [11.091828, 11.092726, 4.758133], [9.507716, 9.508614, 6.342153], [11.091828, 11.092726, 7.926173], [9.504013, 9.504912, 9.508109], [11.076671, 11.077569, 11.080766]]}}, {"cell": "clean Σ3(111) tilt boundary", "k_mesh": [5, 5, 2], "energy_eV": -998118.0298213629, "stress_GPa": [[3.2011, 0.0045, -0.0], [0.0045, 3.2063, 0.0], [-0.0, 0.0, 0.6049]], "total_site_moment_bohr_magnetons": 0.0, "start_made_by": "relaxation in the learned potential PET-OMat", "start_angstrom": {"symbols": ["W", "W", "W", "W", "W", "W", "W", "W", "W", "W", "W", "W", "W", "W", "W", "W", "W", "W", "W", "W", "W", "W", "W", "W", "W", "W", "W", "W", "W", "W", "W", "W", "W", "W", "W", "W", "W", "W", "W", "W", "W", "W", "W", "W", "W", "W", "W", "W", "W", "W", "W", "W", "W", "W", "W", "W", "W", "W", "W", "W", "W", "W", "W", "W", "W", "W", "W", "W", "W", "W", "W", "W", "W", "W", "W", "W", "W", "W", "W", "W", "W", "W", "W", "W", "W", "W", "W", "W", "W", "W", "W", "W", "W", "W", "W", "W"], "cell": [[8.96272, -0.0, -0.0], [4.48136, 7.761943, -0.0], [-2.24068, 1.293657, 22.683283]], "positions": [[3.373783, 1.951391, 17.48035], [5.614534, 3.245007, 18.725477], [7.855053, 4.538757, 19.48855], [3.374066, 1.951228, 20.377689], [5.614447, 3.245057, 21.345914], [7.854928, 4.538829, 22.229298], [1.132801, 0.657908, 0.478503], [3.373283, 1.95168, 1.361887], [5.613664, 3.245509, 2.330112], [1.132676, 0.65798, 3.219251], [3.373195, 1.95173, 3.982324], [5.613946, 3.245346, 5.227451], [5.614208, 3.245195, 16.236951], [3.373164, 4.539063, 15.473301], [3.37325, 1.951699, 14.583852], [5.613972, 3.245331, 13.614098], [3.37338, 4.538938, 12.741907], [3.373524, 1.95154, 11.819066], [5.614205, 3.245197, 10.888735], [1.132989, 0.657799, 9.965894], [3.373757, 1.951406, 9.093703], [5.614479, 3.245039, 8.123949], [1.133206, 0.657674, 7.2345], [3.373521, 1.951542, 6.47085], [5.614463, 5.832362, 17.48035], [7.855214, 7.125979, 18.725477], [10.095733, 8.419729, 19.48855], [5.614745, 5.832199, 20.377689], [7.855127, 7.126029, 21.345914], [10.095608, 8.419801, 22.229298], [3.373481, 4.538879, 0.478503], [5.613963, 5.832651, 1.361887], [7.854344, 7.126481, 2.330112], [3.373356, 4.538952, 3.219251], [5.613875, 5.832702, 3.982324], [7.854626, 7.126318, 5.227451], [7.854888, 7.126167, 16.236951], [5.613844, 8.420034, 15.473301], [5.61393, 5.83267, 14.583852], [7.854652, 7.126303, 13.614098], [5.61406, 8.419909, 12.741907], [5.614204, 5.832512, 11.819066], [7.854885, 7.126169, 10.888735], [3.373669, 4.538771, 9.965894], [5.614437, 5.832377, 9.093703], [7.855159, 7.12601, 8.123949], [3.373886, 4.538646, 7.2345], [5.614201, 5.832514, 6.47085], [-1.107577, 1.951391, 17.48035], [1.133174, 3.245007, 18.725477], [3.373693, 4.538757, 19.48855], [-1.107294, 1.951228, 20.377689], [1.133087, 3.245057, 21.345914], [3.373568, 4.538829, 22.229298], [5.614161, 0.657908, 0.478503], [7.854642, 1.95168, 1.361887], [10.095024, 3.245509, 2.330112], [5.614036, 0.65798, 3.219251], [7.854555, 1.95173, 3.982324], [10.095306, 3.245346, 5.227451], [1.132848, 3.245195, 16.236951], [7.854524, 4.539063, 15.473301], [7.85461, 1.951699, 14.583852], [1.132612, 3.245331, 13.614098], [7.85474, 4.538938, 12.741907], [7.854884, 1.95154, 11.819066], [1.132845, 3.245197, 10.888735], [5.614349, 0.657799, 9.965894], [7.855117, 1.951406, 9.093703], [1.133119, 3.245039, 8.123949], [5.614566, 0.657674, 7.2345], [7.854881, 1.951542, 6.47085], [1.133103, 5.832362, 17.48035], [3.373854, 7.125979, 18.725477], [5.614373, 8.419729, 19.48855], [1.133386, 5.832199, 20.377689], [3.373767, 7.126029, 21.345914], [5.614248, 8.419801, 22.229298], [7.854841, 4.538879, 0.478503], [10.095322, 5.832651, 1.361887], [12.335704, 7.126481, 2.330112], [7.854716, 4.538952, 3.219251], [10.095235, 5.832702, 3.982324], [12.335986, 7.126318, 5.227451], [3.373528, 7.126167, 16.236951], [10.095204, 8.420034, 15.473301], [10.09529, 5.83267, 14.583852], [3.373292, 7.126303, 13.614098], [10.09542, 8.419909, 12.741907], [10.095564, 5.832512, 11.819066], [3.373525, 7.126169, 10.888735], [7.855029, 4.538771, 9.965894], [10.095797, 5.832377, 9.093703], [3.373799, 7.12601, 8.123949], [7.855245, 4.538646, 7.2345], [10.095561, 5.832514, 6.47085]]}, "relaxed_by_dft_angstrom": {"symbols": ["W", "W", "W", "W", "W", "W", "W", "W", "W", "W", "W", "W", "W", "W", "W", "W", "W", "W", "W", "W", "W", "W", "W", "W", "W", "W", "W", "W", "W", "W", "W", "W", "W", "W", "W", "W", "W", "W", "W", "W", "W", "W", "W", "W", "W", "W", "W", "W", "W", "W", "W", "W", "W", "W", "W", "W", "W", "W", "W", "W", "W", "W", "W", "W", "W", "W", "W", "W", "W", "W", "W", "W", "W", "W", "W", "W", "W", "W", "W", "W", "W", "W", "W", "W", "W", "W", "W", "W", "W", "W", "W", "W", "W", "W", "W", "W"], "cell": [[8.96272, 0.0, 0.0], [4.48136, 7.761943, 0.0], [-2.24068, 1.293657, 22.683283]], "positions": [[3.37345, 1.951583, 17.48807], [5.614173, 3.245215, 18.728719], [7.8549, 4.538845, 19.471028], [3.373553, 1.951524, 20.388191], [5.614162, 3.245222, 21.335154], [7.854886, 4.538853, 22.244527], [1.132843, 0.657884, 0.463274], [3.373567, 1.951516, 1.372647], [5.614177, 3.245213, 2.31961], [1.132829, 0.657892, 3.236773], [3.373556, 1.951522, 3.979082], [5.61428, 3.245154, 5.219731], [5.614155, 3.245226, 16.237531], [3.373458, 4.538893, 15.479676], [3.373469, 1.951572, 14.577424], [5.614112, 3.245251, 13.626086], [3.373487, 4.538876, 12.730171], [3.373558, 1.951521, 11.828872], [5.614171, 3.245217, 10.878929], [1.132883, 0.657861, 9.97763], [3.373617, 1.951486, 9.081715], [5.614261, 3.245165, 8.130377], [1.132911, 0.657844, 7.228125], [3.373575, 1.951511, 6.47027], [5.61413, 5.832555, 17.48807], [7.854853, 7.126187, 18.728719], [10.09558, 8.419817, 19.471028], [5.614233, 5.832495, 20.388191], [7.854842, 7.126193, 21.335154], [10.095566, 8.419825, 22.244527], [3.373523, 4.538855, 0.463274], [5.614247, 5.832487, 1.372647], [7.854857, 7.126185, 2.31961], [3.373509, 4.538863, 3.236773], [5.614236, 5.832494, 3.979082], [7.85496, 7.126125, 5.219731], [7.854835, 7.126198, 16.237531], [5.614138, 8.419864, 15.479676], [5.614149, 5.832544, 14.577424], [7.854792, 7.126222, 13.626086], [5.614167, 8.419848, 12.730171], [5.614238, 5.832492, 11.828872], [7.854851, 7.126188, 10.878929], [3.373563, 4.538832, 9.97763], [5.614297, 5.832458, 9.081715], [7.854941, 7.126136, 8.130377], [3.373591, 4.538816, 7.228125], [5.614255, 5.832483, 6.47027], [-1.10791, 1.951583, 17.48807], [1.132813, 3.245215, 18.728719], [3.37354, 4.538845, 19.471028], [-1.107807, 1.951524, 20.388191], [1.132802, 3.245222, 21.335154], [3.373526, 4.538853, 22.244527], [5.614203, 0.657884, 0.463274], [7.854927, 1.951516, 1.372647], [10.095537, 3.245213, 2.31961], [5.614189, 0.657892, 3.236773], [7.854916, 1.951522, 3.979082], [10.09564, 3.245154, 5.219731], [1.132795, 3.245226, 16.237531], [7.854818, 4.538893, 15.479676], [7.854829, 1.951572, 14.577424], [1.132752, 3.245251, 13.626086], [7.854847, 4.538876, 12.730171], [7.854918, 1.951521, 11.828872], [1.132811, 3.245217, 10.878929], [5.614243, 0.657861, 9.97763], [7.854977, 1.951486, 9.081715], [1.132901, 3.245165, 8.130377], [5.614271, 0.657844, 7.228125], [7.854935, 1.951511, 6.47027], [1.13277, 5.832555, 17.48807], [3.373493, 7.126187, 18.728719], [5.61422, 8.419817, 19.471028], [1.132873, 5.832495, 20.388191], [3.373482, 7.126193, 21.335154], [5.614206, 8.419825, 22.244527], [7.854883, 4.538855, 0.463274], [10.095607, 5.832487, 1.372647], [12.336217, 7.126185, 2.31961], [7.854869, 4.538863, 3.236773], [10.095596, 5.832494, 3.979082], [12.33632, 7.126125, 5.219731], [3.373475, 7.126198, 16.237531], [10.095498, 8.419864, 15.479676], [10.095509, 5.832544, 14.577424], [3.373432, 7.126222, 13.626086], [10.095527, 8.419848, 12.730171], [10.095598, 5.832492, 11.828872], [3.373491, 7.126188, 10.878929], [7.854923, 4.538832, 9.97763], [10.095657, 5.832458, 9.081715], [3.373581, 7.126136, 8.130377], [7.854951, 4.538816, 7.228125], [10.095615, 5.832483, 6.47027]]}}, {"cell": "Σ3(111) tilt boundary with one Ir", "site": "in place of one W, 0.1 Å from site 1, with like sites only 2.49 Å apart, 11 neighbours at 2.50–2.97 Å and the next at 4.22", "energy_from_the_grain_eV": -1.893, "k_mesh": [5, 5, 2], "energy_eV": -999670.5307358188, "stress_GPa": [[3.6695, 0.0019, -0.0039], [0.0019, 3.6718, 0.0023], [-0.0039, 0.0023, 1.3421]], "total_site_moment_bohr_magnetons": 0.0, "start_made_by": "relaxation in the learned potential PET-OMat", "start_angstrom": {"symbols": ["W", "W", "W", "W", "W", "W", "W", "W", "W", "W", "W", "W", "W", "W", "W", "W", "W", "W", "W", "W", "W", "W", "W", "W", "W", "W", "W", "W", "W", "W", "W", "W", "W", "W", "W", "W", "W", "W", "W", "W", "W", "W", "W", "W", "W", "W", "W", "Ir", "W", "W", "W", "W", "W", "W", "W", "W", "W", "W", "W", "W", "W", "W", "W", "W", "W", "W", "W", "W", "W", "W", "W", "W", "W", "W", "W", "W", "W", "W", "W", "W", "W", "W", "W", "W", "W", "W", "W", "W", "W", "W", "W", "W", "W", "W", "W", "W"], "cell": [[8.96272, 0.0, 0.0], [4.48136, 7.761943, 0.0], [-2.24068, 1.293657, 22.683283]], "positions": [[3.374986, 1.955137, 17.492252], [5.616945, 3.248533, 18.735104], [7.857141, 4.541993, 19.479617], [3.376064, 1.954516, 20.396183], [5.6166, 3.248353, 21.343247], [7.857331, 4.541883, 22.254292], [1.135382, 0.657812, 0.475507], [3.373295, 1.956115, 1.380034], [5.616812, 3.260057, 2.336669], [1.135127, 0.644001, 3.25809], [3.380359, 1.952035, 3.978991], [5.616124, 3.218413, 5.207957], [5.613492, 3.249218, 16.24138], [3.372396, 4.543604, 15.481971], [3.372668, 1.956475, 14.577007], [5.613813, 3.247094, 13.626213], [3.372586, 4.543052, 12.729121], [3.373509, 1.955991, 11.820945], [5.614112, 3.244249, 10.875207], [1.132709, 0.656233, 9.966951], [3.36935, 1.958391, 9.068088], [5.6135, 3.271648, 8.109259], [1.132086, 0.668057, 7.194863], [3.372158, 1.956771, 6.467042], [5.61542, 5.836252, 17.495209], [7.857212, 7.12879, 18.735104], [10.09843, 8.422613, 19.480322], [5.615949, 5.835946, 20.399893], [7.857197, 7.129178, 21.343247], [10.099127, 8.422211, 22.256035], [3.378701, 4.543355, 0.475507], [5.616543, 5.835603, 1.408454], [7.847166, 7.123144, 2.336669], [3.390535, 4.550481, 3.25809], [5.617177, 5.835238, 4.107575], [7.882886, 7.144561, 5.207957], [7.854893, 7.131438, 16.24138], [5.613373, 8.425091, 15.481971], [5.613709, 5.83724, 14.58328], [7.856893, 7.132222, 13.626213], [5.613947, 8.425202, 12.729121], [5.613969, 5.837088, 11.849113], [7.859506, 7.133385, 10.875207], [3.378732, 4.546459, 9.966951], [5.613732, 5.837226, 9.156809], [7.835473, 7.120217, 8.109259], [3.36818, 4.541086, 7.194863], [5.613267, 5.837495, 6.589608], [-1.106382, 1.954862, 17.492935], [1.134886, 3.24846, 18.734928], [3.375586, 4.542773, 19.480285], [-1.10531, 1.953624, 20.399687], [1.134918, 3.248442, 21.34325], [3.376024, 4.542933, 22.256005], [5.616895, 0.660771, 0.47231], [7.85996, 1.956201, 1.380101], [10.098171, 3.248134, 2.331227], [5.616424, 0.661043, 3.226321], [7.85323, 1.951885, 3.979088], [10.096927, 3.248852, 5.212892], [1.132244, 3.249986, 16.241138], [7.854641, 4.543436, 15.481889], [7.854982, 1.956348, 14.577142], [1.13247, 3.249856, 13.625545], [7.855434, 4.542978, 12.729137], [7.8547, 1.955903, 11.820926], [1.132621, 3.249768, 10.874716], [5.613896, 0.662503, 9.964531], [7.858863, 1.958605, 9.067781], [1.132697, 3.249725, 8.138933], [5.613491, 0.662735, 7.228907], [7.854818, 1.956843, 6.4671], [1.13454, 5.836254, 17.492935], [3.376025, 7.129167, 18.73698], [5.615688, 8.422743, 19.480285], [1.136149, 5.835944, 20.399687], [3.3758, 7.129296, 21.351848], [5.615768, 8.422284, 22.256005], [7.854638, 4.543438, 0.475566], [10.097913, 5.832449, 1.380101], [12.3494, 7.123015, 2.336861], [7.842586, 4.550396, 3.258466], [10.098285, 5.840435, 3.979088], [12.312164, 7.144513, 5.208306], [3.372176, 7.131389, 16.242599], [10.09502, 8.424581, 15.480509], [10.095295, 5.836685, 14.577142], [3.370775, 7.132198, 13.626566], [10.095407, 8.424359, 12.728023], [10.095541, 5.837151, 11.820926], [3.368616, 7.133444, 10.875129], [7.849215, 4.546569, 9.966852], [10.095281, 5.832195, 9.067781], [3.391806, 7.120055, 8.109143], [7.858647, 4.541124, 7.194727], [10.094786, 5.83658, 6.4671]]}, "relaxed_by_dft_angstrom": {"symbols": ["W", "W", "W", "W", "W", "W", "W", "W", "W", "W", "W", "W", "W", "W", "W", "W", "W", "W", "W", "W", "W", "W", "W", "W", "W", "W", "W", "W", "W", "W", "W", "W", "W", "W", "W", "W", "W", "W", "W", "W", "W", "W", "W", "W", "W", "W", "W", "Ir", "W", "W", "W", "W", "W", "W", "W", "W", "W", "W", "W", "W", "W", "W", "W", "W", "W", "W", "W", "W", "W", "W", "W", "W", "W", "W", "W", "W", "W", "W", "W", "W", "W", "W", "W", "W", "W", "W", "W", "W", "W", "W", "W", "W", "W", "W", "W", "W"], "cell": [[8.96272, 0.0, 0.0], [4.48136, 7.761943, 0.0], [-2.24068, 1.293657, 22.683283]], "positions": [[3.374968, 1.955148, 17.49417], [5.616778, 3.249361, 18.736495], [7.857177, 4.541972, 19.482938], [3.375989, 1.954559, 20.396425], [5.616424, 3.248557, 21.347387], [7.857282, 4.541912, 22.258027], [1.135084, 0.656874, 0.478804], [3.374515, 1.95541, 1.386311], [5.616345, 3.257962, 2.339424], [1.134758, 0.641645, 3.256014], [3.378, 1.953398, 3.991159], [5.615018, 3.239661, 5.199034], [5.614018, 3.247408, 16.24198], [3.373526, 4.543476, 15.48463], [3.371942, 1.956895, 14.577348], [5.6141, 3.248501, 13.624637], [3.371914, 4.542542, 12.730704], [3.373924, 1.955751, 11.819907], [5.614042, 3.241139, 10.873606], [1.132767, 0.654982, 9.964311], [3.368965, 1.958614, 9.06585], [5.614306, 3.276052, 8.103682], [1.133021, 0.671194, 7.171795], [3.374713, 1.955295, 6.470594], [5.614602, 5.836724, 17.495934], [7.856412, 7.128521, 18.736495], [10.097367, 8.423227, 19.484846], [5.616411, 5.835679, 20.400847], [7.856931, 7.129228, 21.347387], [10.098988, 8.422291, 22.25726], [3.379364, 4.544082, 0.478804], [5.616367, 5.835705, 1.411375], [7.848747, 7.124595, 2.339424], [3.392391, 4.551979, 3.256014], [5.615648, 5.83612, 4.106179], [7.863932, 7.134895, 5.199034], [7.856724, 7.131887, 16.24198], [5.614049, 8.424176, 15.48463], [5.613922, 5.837116, 14.582141], [7.855818, 7.13127, 13.624637], [5.614052, 8.426039, 12.730704], [5.614038, 5.837049, 11.840321], [7.862164, 7.135001, 10.873606], [3.379844, 4.547034, 9.964311], [5.614134, 5.836994, 9.156253], [7.83206, 7.117316, 8.103682], [3.365932, 4.538709, 7.171795], [5.614955, 5.83652, 6.606484], [-1.107598, 1.954607, 17.494794], [1.134626, 3.24861, 18.735773], [3.375525, 4.541554, 19.485057], [-1.105675, 1.954494, 20.400169], [1.13494, 3.248429, 21.347146], [3.375602, 4.543315, 22.257584], [5.616332, 0.661096, 0.477492], [7.858256, 1.955491, 1.386395], [10.09769, 3.248412, 2.331626], [5.616373, 0.661073, 3.236595], [7.854548, 1.953404, 3.991124], [10.096602, 3.24904, 5.209353], [1.132752, 3.249692, 16.240974], [7.85469, 4.543408, 15.484534], [7.855974, 1.956791, 14.576891], [1.132544, 3.249812, 13.626294], [7.856127, 4.542579, 12.730774], [7.854202, 1.955744, 11.819811], [1.132658, 3.249747, 10.875311], [5.614198, 0.662328, 9.95129], [7.85957, 1.958499, 9.065915], [1.133015, 3.24954, 8.142089], [5.614372, 0.662228, 7.209398], [7.854071, 1.955355, 6.470563], [1.134154, 5.837435, 17.494794], [3.376315, 7.128999, 18.73779], [5.616713, 8.423406, 19.485057], [1.135213, 5.835825, 20.400169], [3.375797, 7.129298, 21.353934], [5.615227, 8.422458, 22.257584], [7.853428, 4.544137, 0.479027], [10.097675, 5.834279, 1.386395], [12.346548, 7.124662, 2.339094], [7.839838, 4.551983, 3.256709], [10.097629, 5.838533, 3.991124], [12.328831, 7.134891, 5.198659], [3.371474, 7.131794, 16.243281], [10.095486, 8.424313, 15.480671], [10.095409, 5.835605, 14.576891], [3.372198, 7.131376, 13.624705], [10.09534, 8.424397, 12.731282], [10.095429, 5.837663, 11.819811], [3.365905, 7.13501, 10.873778], [7.848511, 4.546976, 9.964321], [10.095727, 5.831636, 9.065915], [3.396661, 7.117252, 8.10339], [7.863247, 4.538468, 7.171957], [10.0957, 5.837971, 6.470563]]}}, {"cell": "Σ3(111) tilt boundary with one Ir", "site": "in place of one W, 0.0 Å from site 3, 14 neighbours at 2.87–3.25 Å and the next at 4.48", "energy_from_the_grain_eV": -1.43, "k_mesh": [5, 5, 2], "energy_eV": -999670.0645114704, "stress_GPa": [[3.5835, 0.0028, -0.0065], [0.0028, 3.5867, 0.0037], [-0.0065, 0.0037, 1.4964]], "total_site_moment_bohr_magnetons": 0.0, "start_made_by": "relaxation in the learned potential PET-OMat", "start_angstrom": {"symbols": ["W", "W", "W", "W", "W", "W", "W", "W", "W", "W", "W", "W", "W", "W", "W", "W", "W", "W", "W", "W", "W", "W", "W", "W", "W", "W", "W", "W", "W", "W", "W", "W", "W", "W", "W", "W", "W", "W", "W", "W", "W", "W", "W", "W", "W", "W", "W", "W", "W", "W", "W", "W", "W", "W", "W", "W", "W", "W", "W", "Ir", "W", "W", "W", "W", "W", "W", "W", "W", "W", "W", "W", "W", "W", "W", "W", "W", "W", "W", "W", "W", "W", "W", "W", "W", "W", "W", "W", "W", "W", "W", "W", "W", "W", "W", "W", "W"], "cell": [[8.96272, 0.0, 0.0], [4.48136, 7.761943, 0.0], [-2.24068, 1.293657, 22.683283]], "positions": [[3.375024, 1.955115, 17.493743], [5.616274, 3.248102, 18.736183], [7.856955, 4.5421, 19.480501], [3.375979, 1.954565, 20.398355], [5.616432, 3.248331, 21.345696], [7.857366, 4.541862, 22.248259], [1.135382, 0.664826, 0.479083], [3.375809, 1.954663, 1.384142], [5.616845, 3.250119, 2.334811], [1.135044, 0.66146, 3.265104], [3.380044, 1.952217, 3.977336], [5.615274, 3.238188, 5.224309], [5.613604, 3.250012, 16.242726], [3.372778, 4.543664, 15.482186], [3.37324, 1.956146, 14.580056], [5.613829, 3.249975, 13.627196], [3.373794, 4.543681, 12.731198], [3.373143, 1.956202, 11.827478], [5.613964, 3.251483, 10.876714], [1.132662, 0.666182, 9.971546], [3.373267, 1.956129, 9.079508], [5.613849, 3.251513, 8.126173], [1.131971, 0.662897, 7.209824], [3.376951, 1.954004, 6.482486], [5.615504, 5.836203, 17.493847], [7.85725, 7.129587, 18.736183], [10.097786, 8.422984, 19.480693], [5.616113, 5.835851, 20.397545], [7.857132, 7.129335, 21.345696], [10.099602, 8.421936, 22.25636], [3.372627, 4.539848, 0.479083], [5.61645, 5.835657, 1.387508], [7.855789, 7.128084, 2.334811], [3.375373, 4.541823, 3.265104], [5.61662, 5.835559, 3.98883], [7.865336, 7.13541, 5.224309], [7.854261, 7.130944, 16.242726], [5.613513, 8.424729, 15.482186], [5.613792, 5.837192, 14.58006], [7.854407, 7.130768, 13.627196], [5.614006, 8.423842, 12.731198], [5.614076, 5.837026, 11.825866], [7.853168, 7.129896, 10.876714], [3.370092, 4.541525, 9.971546], [5.613812, 5.83718, 9.076709], [7.853085, 7.129981, 8.126173], [3.372591, 4.543765, 7.209824], [5.613332, 5.837457, 6.471911], [-1.106457, 1.954974, 17.493945], [1.135514, 3.248098, 18.736543], [3.375721, 4.542267, 19.480591], [-1.105354, 1.953797, 20.397519], [1.134983, 3.248405, 21.345913], [3.376045, 4.543671, 22.256382], [5.616728, 0.660868, 0.474546], [7.857128, 1.954553, 1.383576], [10.098032, 3.248214, 2.336986], [5.616397, 0.661059, 3.246571], [7.853816, 1.951777, 3.976411], [10.099536, 3.247346, 5.221676], [1.132162, 3.250033, 16.243375], [7.854278, 4.543646, 15.482257], [7.854442, 1.956145, 14.579984], [1.132437, 3.249875, 13.627389], [7.854215, 4.543682, 12.731229], [7.85504, 1.956166, 11.827386], [1.13262, 3.249768, 10.883982], [5.614028, 0.662426, 9.975641], [7.854797, 1.956149, 9.079843], [1.13245, 3.249868, 8.123142], [5.613776, 0.662571, 7.227815], [7.850236, 1.954054, 6.482111], [1.134406, 5.836264, 17.493945], [3.375945, 7.129213, 18.736161], [5.616194, 8.422879, 19.480591], [1.135978, 5.835896, 20.397519], [3.375749, 7.129326, 21.347317], [5.615139, 8.421896, 22.256382], [7.860656, 4.539964, 0.479277], [10.097924, 5.835725, 1.383576], [12.340548, 7.128126, 2.334429], [7.857649, 4.541699, 3.265247], [10.098672, 5.839981, 3.976411], [12.32853, 7.135065, 5.22413], [3.372904, 7.130969, 16.242636], [10.094937, 8.424629, 15.482188], [10.095201, 5.837255, 14.579984], [3.373244, 7.130772, 13.627174], [10.095322, 8.424408, 12.730687], [10.095483, 5.836726, 11.827386], [3.374898, 7.129817, 10.876633], [7.857827, 4.541597, 9.97155], [10.095375, 5.836945, 9.079843], [3.374766, 7.129894, 8.126253], [7.854264, 4.543654, 7.210288], [10.09491, 5.841943, 6.482111]]}, "relaxed_by_dft_angstrom": {"symbols": ["W", "W", "W", "W", "W", "W", "W", "W", "W", "W", "W", "W", "W", "W", "W", "W", "W", "W", "W", "W", "W", "W", "W", "W", "W", "W", "W", "W", "W", "W", "W", "W", "W", "W", "W", "W", "W", "W", "W", "W", "W", "W", "W", "W", "W", "W", "W", "W", "W", "W", "W", "W", "W", "W", "W", "W", "W", "W", "W", "Ir", "W", "W", "W", "W", "W", "W", "W", "W", "W", "W", "W", "W", "W", "W", "W", "W", "W", "W", "W", "W", "W", "W", "W", "W", "W", "W", "W", "W", "W", "W", "W", "W", "W", "W", "W", "W"], "cell": [[8.96272, 0.0, 0.0], [4.48136, 7.761943, 0.0], [-2.24068, 1.293657, 22.683283]], "positions": [[3.374252, 1.955562, 17.494704], [5.614887, 3.247463, 18.736269], [7.856935, 4.542112, 19.490126], [3.37611, 1.954489, 20.400369], [5.613721, 3.246769, 21.350416], [7.857176, 4.541973, 22.254931], [1.135101, 0.66636, 0.487292], [3.375716, 1.954717, 1.390428], [5.616465, 3.251538, 2.341162], [1.134855, 0.663804, 3.284579], [3.378515, 1.953101, 3.983268], [5.615004, 3.233802, 5.224486], [5.614621, 3.249871, 16.241747], [3.372793, 4.543157, 15.478824], [3.373831, 1.955805, 14.57964], [5.614008, 3.251695, 13.624157], [3.372944, 4.543057, 12.729575], [3.375422, 1.954886, 11.822351], [5.614112, 3.250881, 10.874242], [1.132813, 0.667746, 9.964068], [3.373828, 1.955806, 9.073511], [5.614389, 3.252941, 8.118787], [1.133268, 0.66494, 7.19002], [3.376773, 1.954106, 6.477501], [5.615409, 5.836258, 17.493055], [7.85711, 7.131107, 18.736269], [10.099413, 8.422045, 19.487053], [5.617315, 5.835157, 20.397457], [7.857128, 7.132463, 21.350416], [10.099566, 8.421957, 22.25924], [3.371158, 4.539324, 0.487292], [5.616263, 5.835765, 1.393317], [7.85437, 7.127703, 2.341162], [3.373248, 4.540815, 3.284579], [5.616195, 5.835804, 3.993476], [7.868999, 7.137836, 5.224486], [7.854891, 7.130133, 16.241747], [5.613959, 8.42497, 15.478824], [5.613738, 5.837222, 14.578045], [7.853005, 7.129752, 13.624157], [5.614122, 8.424889, 12.729575], [5.614087, 5.837021, 11.815552], [7.853763, 7.13007, 10.874242], [3.368814, 4.540613, 9.964068], [5.6142, 5.836956, 9.06932], [7.852117, 7.128799, 8.118787], [3.371471, 4.541622, 7.19002], [5.614546, 5.836756, 6.464594], [-1.106727, 1.955864, 17.494316], [1.136673, 3.247428, 18.737288], [3.375804, 4.543919, 19.487285], [-1.105686, 1.95527, 20.398054], [1.137747, 3.246808, 21.350729], [3.375825, 4.544072, 22.259111], [5.616419, 0.661046, 0.481179], [7.857123, 1.954676, 1.390472], [10.097866, 3.24831, 2.338313], [5.616111, 0.661224, 3.258516], [7.853765, 1.953307, 3.983277], [10.093595, 3.250776, 5.225818], [1.13219, 3.250017, 16.242236], [7.855382, 4.543009, 15.477977], [7.854207, 1.955486, 14.579253], [1.132753, 3.249692, 13.622459], [7.855167, 4.543133, 12.729586], [7.852747, 1.954886, 11.822341], [1.132738, 3.249701, 10.878111], [5.61421, 0.662322, 9.969971], [7.854741, 1.955653, 9.073352], [1.133045, 3.249523, 8.123539], [5.614204, 0.662325, 7.215163], [7.851875, 1.953817, 6.477463], [1.133501, 5.836052, 17.494316], [3.375827, 7.129281, 18.737745], [5.614805, 8.421982, 19.487285], [1.134536, 5.835447, 20.398054], [3.375683, 7.129364, 21.355345], [5.614683, 8.421887, 22.259111], [7.861736, 4.53934, 0.487129], [10.097814, 5.835667, 1.390472], [12.341022, 7.127852, 2.341206], [7.859086, 4.54087, 3.284153], [10.097321, 5.83926, 3.983277], [12.323566, 7.13793, 5.224777], [3.373343, 7.130715, 16.243074], [10.095619, 8.424236, 15.478745], [10.095655, 5.837787, 14.579253], [3.375075, 7.129715, 13.623857], [10.095367, 8.424381, 12.730485], [10.095445, 5.839352, 11.822341], [3.374438, 7.130083, 10.87451], [7.859626, 4.540559, 9.963899], [10.095777, 5.837242, 9.073352], [3.376424, 7.128936, 8.118732], [7.857805, 4.54161, 7.189641], [10.095935, 5.840641, 6.477463]]}}, {"cell": "clean Σ5(310) tilt boundary", "k_mesh": [4, 3, 2], "energy_eV": -1122879.6833611936, "stress_GPa": [[5.3505, -0.0, -0.0], [-0.0, 3.3657, -0.0], [-0.0, -0.0, 0.2856]], "total_site_moment_bohr_magnetons": 0.0, "start_made_by": "relaxation in the learned potential PET-OMat", "start_angstrom": {"symbols": ["W", "W", "W", "W", "W", "W", "W", "W", "W", "W", "W", "W", "W", "W", "W", "W", "W", "W", "W", "W", "W", "W", "W", "W", "W", "W", "W", "W", "W", "W", "W", "W", "W", "W", "W", "W", "W", "W", "W", "W", "W", "W", "W", "W", "W", "W", "W", "W", "W", "W", "W", "W", "W", "W", "W", "W", "W", "W", "W", "W", "W", "W", "W", "W", "W", "W", "W", "W", "W", "W", "W", "W", "W", "W", "W", "W", "W", "W", "W", "W", "W", "W", "W", "W", "W", "W", "W", "W", "W", "W", "W", "W", "W", "W", "W", "W", "W", "W", "W", "W", "W", "W", "W", "W", "W", "W", "W", "W"], "cell": [[9.5064, 0.0, 0.0], [0.0, 10.020625, -0.0], [0.0, 0.0, 18.675206]], "positions": [[2.373036, 4.049415, 14.532093], [3.667235, 2.016267, 15.774028], [3.725442, 5.015273, 16.673245], [2.123932, 3.023642, 17.701114], [0.545757, 0.999343, 0.038928], [3.714557, 4.023416, 1.012449], [2.123932, 1.999118, 2.02547], [2.141042, 5.017799, 3.053339], [3.667235, 3.006492, 3.952556], [1.078836, 2.016267, 13.290159], [2.605029, 0.00496, 12.390942], [2.622139, 3.023642, 11.363073], [1.031514, 0.999343, 10.350052], [8.953514, 9.033728, 9.376531], [2.622139, 1.999118, 8.363511], [1.020629, 0.007487, 7.335642], [1.078836, 3.006492, 6.436425], [2.373036, 0.973344, 5.19449], [3.957436, 9.059728, 14.532093], [5.251635, 7.02658, 15.774028], [5.309842, 0.00496, 16.673245], [3.708332, 8.033954, 17.701114], [2.130157, 6.009656, 0.038928], [5.298957, 9.033728, 1.012449], [3.708332, 7.00943, 2.02547], [3.725442, 0.007487, 3.053339], [5.251635, 8.016805, 3.952556], [2.663236, 7.02658, 13.290159], [4.189429, 5.015273, 12.390942], [4.206539, 8.033954, 11.363073], [2.615914, 6.009656, 10.350052], [1.031514, 4.023416, 9.376531], [4.206539, 7.00943, 8.363511], [2.605029, 5.017799, 7.335642], [2.663236, 8.016805, 6.436425], [3.957436, 5.983657, 5.19449], [5.541836, 4.049415, 14.532093], [6.836035, 2.016267, 15.774028], [6.894242, 5.015273, 16.673245], [5.292732, 3.023642, 17.701114], [3.714557, 0.999343, 0.038928], [6.883357, 4.023416, 1.012449], [5.292732, 1.999118, 2.02547], [5.309842, 5.017799, 3.053339], [6.836035, 3.006492, 3.952556], [4.247636, 2.016267, 13.290159], [5.773829, 0.00496, 12.390942], [5.790939, 3.023642, 11.363073], [4.200314, 0.999343, 10.350052], [2.615914, 9.033728, 9.376531], [5.790939, 1.999118, 8.363511], [4.189429, 0.007487, 7.335642], [4.247636, 3.006492, 6.436425], [5.541836, 0.973344, 5.19449], [7.126236, 9.059728, 14.532093], [8.420435, 7.02658, 15.774028], [8.478642, 0.00496, 16.673245], [6.877132, 8.033954, 17.701114], [5.298957, 6.009656, 0.038928], [8.467757, 9.033728, 1.012449], [6.877132, 7.00943, 2.02547], [6.894242, 0.007487, 3.053339], [8.420435, 8.016805, 3.952556], [5.832036, 7.02658, 13.290159], [7.358229, 5.015273, 12.390942], [7.375339, 8.033954, 11.363073], [5.784714, 6.009656, 10.350052], [4.200314, 4.023416, 9.376531], [7.375339, 7.00943, 8.363511], [5.773829, 5.017799, 7.335642], [5.832036, 8.016805, 6.436425], [7.126236, 5.983657, 5.19449], [8.710636, 4.049415, 14.532093], [0.498435, 2.016267, 15.774028], [0.556642, 5.015273, 16.673245], [8.461532, 3.023642, 17.701114], [6.883357, 0.999343, 0.038928], [0.545757, 4.023416, 1.012449], [8.461532, 1.999118, 2.02547], [8.478642, 5.017799, 3.053339], [0.498435, 3.006492, 3.952556], [7.416436, 2.016267, 13.290159], [8.942629, 0.00496, 12.390942], [8.959739, 3.023642, 11.363073], [7.369114, 0.999343, 10.350052], [5.784714, 9.033728, 9.376531], [8.959739, 1.999118, 8.363511], [7.358229, 0.007487, 7.335642], [7.416436, 3.006492, 6.436425], [8.710636, 0.973344, 5.19449], [0.788636, 9.059728, 14.532093], [2.082835, 7.02658, 15.774028], [2.141042, 0.00496, 16.673245], [0.539532, 8.033954, 17.701114], [8.467757, 6.009656, 0.038928], [2.130157, 9.033728, 1.012449], [0.539532, 7.00943, 2.02547], [0.556642, 0.007487, 3.053339], [2.082835, 8.016805, 3.952556], [9.000836, 7.02658, 13.290159], [1.020629, 5.015273, 12.390942], [1.037739, 8.033954, 11.363073], [8.953514, 6.009656, 10.350052], [7.369114, 4.023416, 9.376531], [1.037739, 7.00943, 8.363511], [8.942629, 5.017799, 7.335642], [9.000836, 8.016805, 6.436425], [0.788636, 5.983657, 5.19449]]}, "relaxed_by_dft_angstrom": {"symbols": ["W", "W", "W", "W", "W", "W", "W", "W", "W", "W", "W", "W", "W", "W", "W", "W", "W", "W", "W", "W", "W", "W", "W", "W", "W", "W", "W", "W", "W", "W", "W", "W", "W", "W", "W", "W", "W", "W", "W", "W", "W", "W", "W", "W", "W", "W", "W", "W", "W", "W", "W", "W", "W", "W", "W", "W", "W", "W", "W", "W", "W", "W", "W", "W", "W", "W", "W", "W", "W", "W", "W", "W", "W", "W", "W", "W", "W", "W", "W", "W", "W", "W", "W", "W", "W", "W", "W", "W", "W", "W", "W", "W", "W", "W", "W", "W", "W", "W", "W", "W", "W", "W", "W", "W", "W", "W", "W", "W"], "cell": [[9.5064, 0.0, 0.0], [0.0, 10.020625, 0.0], [0.0, 0.0, 18.675206]], "positions": [[2.373036, 4.037517, 14.532093], [3.594431, 2.003115, 15.765223], [3.662428, 5.007804, 16.67887], [2.076861, 3.022158, 17.704202], [0.490946, 1.002311, 0.036377], [3.659746, 4.020448, 1.015001], [2.076861, 2.000601, 2.022382], [2.078028, 5.025268, 3.047714], [3.594431, 3.019645, 3.961361], [1.15164, 2.003115, 13.298964], [2.668043, -0.002508, 12.385317], [2.66921, 3.022158, 11.359985], [1.086325, 1.002311, 10.352604], [9.008325, 9.030761, 9.37398], [2.66921, 2.000601, 8.366599], [1.083643, 0.014955, 7.341267], [1.15164, 3.019645, 6.42762], [2.373036, 0.985242, 5.19449], [3.957436, 9.047829, 14.532093], [5.178831, 7.013427, 15.765223], [5.246828, -0.002508, 16.67887], [3.661261, 8.032471, 17.704202], [2.075346, 6.012623, 0.036377], [5.244146, 9.030761, 1.015001], [3.661261, 7.010914, 2.022382], [3.662428, 0.014955, 3.047714], [5.178831, 8.029957, 3.961361], [2.73604, 7.013427, 13.298964], [4.252443, 5.007804, 12.385317], [4.25361, 8.032471, 11.359985], [2.670725, 6.012623, 10.352604], [1.086325, 4.020448, 9.37398], [4.25361, 7.010914, 8.366599], [2.668043, 5.025268, 7.341267], [2.73604, 8.029957, 6.42762], [3.957436, 5.995555, 5.19449], [5.541836, 4.037517, 14.532093], [6.763231, 2.003115, 15.765223], [6.831228, 5.007804, 16.67887], [5.245661, 3.022158, 17.704202], [3.659746, 1.002311, 0.036377], [6.828546, 4.020448, 1.015001], [5.245661, 2.000601, 2.022382], [5.246828, 5.025268, 3.047714], [6.763231, 3.019645, 3.961361], [4.32044, 2.003115, 13.298964], [5.836843, -0.002508, 12.385317], [5.83801, 3.022158, 11.359985], [4.255125, 1.002311, 10.352604], [2.670725, 9.030761, 9.37398], [5.83801, 2.000601, 8.366599], [4.252443, 0.014955, 7.341267], [4.32044, 3.019645, 6.42762], [5.541836, 0.985242, 5.19449], [7.126236, 9.047829, 14.532093], [8.347631, 7.013427, 15.765223], [8.415628, -0.002508, 16.67887], [6.830061, 8.032471, 17.704202], [5.244146, 6.012623, 0.036377], [8.412946, 9.030761, 1.015001], [6.830061, 7.010914, 2.022382], [6.831228, 0.014955, 3.047714], [8.347631, 8.029957, 3.961361], [5.90484, 7.013427, 13.298964], [7.421243, 5.007804, 12.385317], [7.42241, 8.032471, 11.359985], [5.839525, 6.012623, 10.352604], [4.255125, 4.020448, 9.37398], [7.42241, 7.010914, 8.366599], [5.836843, 5.025268, 7.341267], [5.90484, 8.029957, 6.42762], [7.126236, 5.995555, 5.19449], [8.710636, 4.037517, 14.532093], [0.425631, 2.003115, 15.765223], [0.493628, 5.007804, 16.67887], [8.414461, 3.022158, 17.704202], [6.828546, 1.002311, 0.036377], [0.490946, 4.020448, 1.015001], [8.414461, 2.000601, 2.022382], [8.415628, 5.025268, 3.047714], [0.425631, 3.019645, 3.961361], [7.48924, 2.003115, 13.298964], [9.005643, -0.002508, 12.385317], [9.00681, 3.022158, 11.359985], [7.423925, 1.002311, 10.352604], [5.839525, 9.030761, 9.37398], [9.00681, 2.000601, 8.366599], [7.421243, 0.014955, 7.341267], [7.48924, 3.019645, 6.42762], [8.710636, 0.985242, 5.19449], [0.788636, 9.047829, 14.532093], [2.010031, 7.013427, 15.765223], [2.078028, -0.002508, 16.67887], [0.492461, 8.032471, 17.704202], [8.412946, 6.012623, 0.036377], [2.075346, 9.030761, 1.015001], [0.492461, 7.010914, 2.022382], [0.493628, 0.014955, 3.047714], [2.010031, 8.029957, 3.961361], [9.07364, 7.013427, 13.298964], [1.083643, 5.007804, 12.385317], [1.08481, 8.032471, 11.359985], [9.008325, 6.012623, 10.352604], [7.423925, 4.020448, 9.37398], [1.08481, 7.010914, 8.366599], [9.005643, 5.025268, 7.341267], [9.07364, 8.029957, 6.42762], [0.788636, 5.995555, 5.19449]]}}, {"cell": "Σ5(310) tilt boundary with one Ir", "site": "in place of one W, 0.1 Å from site 1, with like sites only 2.57 Å apart, 12 neighbours at 2.55–3.26 Å and the next at 3.64", "energy_from_the_grain_eV": -1.325, "k_mesh": [4, 3, 2], "energy_eV": -1124431.62049625, "stress_GPa": [[5.6716, 0.0322, -0.3767], [0.0322, 3.8611, 0.0908], [-0.3767, 0.0908, 0.5856]], "total_site_moment_bohr_magnetons": 0.0, "start_made_by": "relaxation in the learned potential PET-OMat", "start_angstrom": {"symbols": ["W", "W", "W", "W", "W", "W", "W", "W", "W", "W", "W", "W", "W", "W", "W", "W", "W", "W", "W", "W", "W", "W", "W", "W", "W", "W", "W", "W", "W", "W", "W", "W", "W", "W", "W", "W", "W", "W", "W", "W", "W", "W", "W", "W", "W", "W", "W", "W", "W", "W", "W", "W", "W", "W", "W", "W", "W", "W", "W", "W", "W", "W", "W", "W", "W", "W", "W", "W", "W", "W", "W", "W", "W", "W", "W", "W", "W", "W", "W", "W", "W", "W", "W", "W", "W", "W", "W", "W", "W", "W", "W", "Ir", "W", "W", "W", "W", "W", "W", "W", "W", "W", "W", "W", "W", "W", "W", "W", "W"], "cell": [[9.5064, 0.0, 0.0], [0.0, 10.020625, 0.0], [0.0, 0.0, 18.675206]], "positions": [[2.372011, 4.034784, 14.555945], [3.611464, 1.992983, 15.773352], [3.711066, 4.981986, 16.680111], [2.096692, 3.024232, 17.701682], [0.51063, 1.002972, 0.037168], [3.681083, 4.020412, 1.012944], [2.092819, 2.003579, 2.022621], [2.091253, 5.028761, 3.044764], [3.606466, 3.023011, 3.962522], [1.130811, 2.00693, 13.300878], [2.644631, -0.003091, 12.39654], [2.650624, 3.027432, 11.365371], [1.069688, 1.001698, 10.358684], [8.992369, 9.031928, 9.380327], [2.654853, 2.002338, 8.373248], [1.073665, 0.016059, 7.346669], [1.140252, 3.021779, 6.433251], [2.375526, 0.990163, 5.200447], [3.96834, 9.096915, 14.524112], [5.189489, 7.02714, 15.773705], [5.26734, -0.007721, 16.68929], [3.700295, 8.035395, 17.72882], [2.101136, 6.017334, 0.031077], [5.270901, 9.035626, 1.031864], [3.679689, 7.011548, 2.024353], [3.674188, 0.017239, 3.053094], [5.190064, 8.030129, 3.967506], [2.667577, 6.99642, 13.370862], [4.21644, 5.027177, 12.408098], [4.221398, 8.030398, 11.38565], [2.650494, 6.018225, 10.371671], [1.069228, 4.022816, 9.380416], [4.237273, 7.014146, 8.376899], [2.655981, 5.027743, 7.350218], [2.72568, 8.03055, 6.434072], [3.958909, 5.996381, 5.19958], [5.538405, 4.041221, 14.543275], [6.782409, 2.003379, 15.770963], [6.865372, 5.0187, 16.67005], [5.272953, 3.014715, 17.710071], [3.677687, 0.999826, 0.038299], [6.851141, 4.023461, 1.012461], [5.261866, 2.003768, 2.028024], [5.259666, 5.028232, 3.049557], [6.777405, 3.024074, 3.961661], [4.297114, 2.010865, 13.30257], [5.817779, 0.002794, 12.39242], [5.817255, 3.026619, 11.366017], [4.237157, 1.002773, 10.360704], [2.654503, 9.030111, 9.385574], [5.8225, 2.002862, 8.373077], [4.240771, 0.016507, 7.347838], [4.307626, 3.022462, 6.434762], [5.54407, 0.992402, 5.202366], [7.121789, 9.049577, 14.540951], [8.402674, 7.03025, 15.767789], [8.437368, -0.004209, 16.681711], [6.854788, 8.031902, 17.70527], [5.267906, 6.012401, 0.034802], [8.425786, 9.037177, 1.028464], [6.848975, 7.011402, 2.023268], [6.843307, 0.018129, 3.054607], [8.360137, 8.031184, 3.965569], [5.876288, 7.017223, 13.305122], [7.394171, 5.00921, 12.389983], [7.396279, 8.037214, 11.359262], [5.816068, 6.016116, 10.361774], [4.236851, 4.02471, 9.384402], [7.405999, 7.01313, 8.372091], [5.823965, 5.027515, 7.347762], [5.893288, 8.031317, 6.435476], [7.128562, 5.997687, 5.198879], [8.715245, 4.045511, 14.54219], [0.445653, 1.996508, 15.771633], [0.539383, 5.023212, 16.653598], [8.434376, 3.021696, 17.705342], [6.849816, 1.003652, 0.041149], [0.511666, 4.025095, 1.005882], [8.431752, 2.004781, 2.026435], [8.430954, 5.029301, 3.047713], [0.44052, 3.024202, 3.960017], [7.469952, 2.006791, 13.299624], [8.987059, -0.001215, 12.390523], [8.986881, 3.023306, 11.363037], [7.404546, 1.004821, 10.354424], [5.819091, 9.032763, 9.381732], [8.992614, 2.002569, 8.371585], [7.410126, 0.016241, 7.345433], [7.47645, 3.022136, 6.43404], [8.714695, 0.992242, 5.200915], [0.782123, 9.068777, 14.520737], [2.097371, 7.021066, 15.836522], [2.09945, -0.032407, 16.671511], [0.506698, 8.042947, 17.720918], [8.440274, 6.014655, 0.02853], [2.093555, 9.030845, 1.017123], [0.510087, 7.013237, 2.020637], [0.506405, 0.017812, 3.051784], [2.022105, 8.029962, 3.962246], [9.017848, 7.014804, 13.278484], [1.056291, 5.013051, 12.3919], [1.068622, 8.027808, 11.372996], [8.987449, 6.013306, 10.353441], [7.405322, 4.023349, 9.379575], [1.070503, 7.01277, 8.373936], [8.993584, 5.026779, 7.345271], [9.063454, 8.030831, 6.434219], [0.791779, 5.997146, 5.198215]]}, "relaxed_by_dft_angstrom": {"symbols": ["W", "W", "W", "W", "W", "W", "W", "W", "W", "W", "W", "W", "W", "W", "W", "W", "W", "W", "W", "W", "W", "W", "W", "W", "W", "W", "W", "W", "W", "W", "W", "W", "W", "W", "W", "W", "W", "W", "W", "W", "W", "W", "W", "W", "W", "W", "W", "W", "W", "W", "W", "W", "W", "W", "W", "W", "W", "W", "W", "W", "W", "W", "W", "W", "W", "W", "W", "W", "W", "W", "W", "W", "W", "W", "W", "W", "W", "W", "W", "W", "W", "W", "W", "W", "W", "W", "W", "W", "W", "W", "W", "Ir", "W", "W", "W", "W", "W", "W", "W", "W", "W", "W", "W", "W", "W", "W", "W", "W"], "cell": [[9.5064, 0.0, 0.0], [0.0, 10.020625, 0.0], [0.0, 0.0, 18.675206]], "positions": [[2.360809, 4.057706, 14.567776], [3.605773, 1.990503, 15.768158], [3.703642, 4.977002, 16.692574], [2.083647, 3.018294, 17.699194], [0.503315, 0.999888, 0.038016], [3.671573, 4.016774, 1.016714], [2.084416, 1.999527, 2.023841], [2.085971, 5.027478, 3.039877], [3.597639, 3.020536, 3.965617], [1.14049, 2.016295, 13.300796], [2.648261, 0.000144, 12.391906], [2.659316, 3.028331, 11.363902], [1.078071, 1.004372, 10.356641], [8.999604, 9.032623, 9.38104], [2.663881, 2.002998, 8.371839], [1.079706, 0.017548, 7.346735], [1.149971, 3.021619, 6.43337], [2.373355, 0.985826, 5.201894], [3.980436, 9.108991, 14.509223], [5.172461, 7.026071, 15.771622], [5.260809, -0.010511, 16.693883], [3.690021, 8.035093, 17.726483], [2.095139, 6.012965, 0.030373], [5.261855, 9.032072, 1.031653], [3.672698, 7.008848, 2.026348], [3.664719, 0.016231, 3.051848], [5.175647, 8.027139, 3.97416], [2.665197, 7.00689, 13.352753], [4.219947, 5.028494, 12.41364], [4.233098, 8.031316, 11.382216], [2.659179, 6.016539, 10.368667], [1.078146, 4.023916, 9.378184], [4.24755, 7.015219, 8.376366], [2.662612, 5.028079, 7.350611], [2.733895, 8.030731, 6.433814], [3.956639, 5.990953, 5.197461], [5.530707, 4.037471, 14.547088], [6.777633, 2.000338, 15.771099], [6.860629, 5.018566, 16.67137], [5.261957, 3.014513, 17.707902], [3.668936, 0.996268, 0.035998], [6.844007, 4.021075, 1.012715], [5.254496, 2.001595, 2.030509], [5.255246, 5.024235, 3.052522], [6.772398, 3.018063, 3.9597], [4.299474, 2.016789, 13.300774], [5.824894, 0.00555, 12.392186], [5.82704, 3.027675, 11.367115], [4.245374, 1.006565, 10.358813], [2.661402, 9.032497, 9.38317], [5.832035, 2.00283, 8.370708], [4.248618, 0.016942, 7.34762], [4.316117, 3.022031, 6.434089], [5.545239, 0.987979, 5.201768], [7.121906, 9.058211, 14.540852], [8.383887, 7.024775, 15.770384], [8.431792, -0.008494, 16.683508], [6.844415, 8.027519, 17.703542], [5.259003, 6.008512, 0.037278], [8.419758, 9.034863, 1.02775], [6.840637, 7.008116, 2.027282], [6.835322, 0.01703, 3.050147], [8.350547, 8.029586, 3.970552], [5.887012, 7.017829, 13.304873], [7.403136, 5.010283, 12.396451], [7.40683, 8.037996, 11.363326], [5.823961, 6.016555, 10.364959], [4.246283, 4.027424, 9.385221], [7.414784, 7.013442, 8.373194], [5.830128, 5.028331, 7.349207], [5.901344, 8.030144, 6.436619], [7.125349, 5.991424, 5.196844], [8.713463, 4.04342, 14.547673], [0.439418, 1.989638, 15.772399], [0.554188, 5.038978, 16.649327], [8.42693, 3.020346, 17.701881], [6.844056, 1.003069, 0.038056], [0.50412, 4.024973, 1.005517], [8.424899, 2.003031, 2.02638], [8.424914, 5.026171, 3.049338], [0.434008, 3.02075, 3.962642], [7.476452, 2.009649, 13.302064], [8.994958, 0.002489, 12.389412], [8.9939, 3.025103, 11.364402], [7.411548, 1.004813, 10.353453], [5.827871, 9.033655, 9.382015], [9.000241, 2.00289, 8.371079], [7.417168, 0.017837, 7.343336], [7.484568, 3.02577, 6.433425], [8.709636, 0.988145, 5.19875], [0.775956, 9.076958, 14.510112], [2.119996, 7.054039, 15.838307], [2.092574, -0.032823, 16.676129], [0.494997, 8.037263, 17.719706], [8.435136, 6.013497, 0.029373], [2.085582, 9.024834, 1.015868], [0.502656, 7.01059, 2.022845], [0.496747, 0.015638, 3.050557], [2.010757, 8.028063, 3.967288], [9.027758, 7.010143, 13.285133], [1.060911, 5.010059, 12.384637], [1.075942, 8.030369, 11.372829], [8.993863, 6.013796, 10.35441], [7.413962, 4.023948, 9.381333], [1.079512, 7.012792, 8.372932], [8.999416, 5.028612, 7.345727], [9.072284, 8.029111, 6.433462], [0.791735, 5.99383, 5.199869]]}}, {"cell": "Σ5(310) tilt boundary with one Ir", "site": "in place of one W, 0.2 Å from site 2, 14 neighbours at 2.63–3.42 Å and the next at 4.12", "energy_from_the_grain_eV": -0.968, "k_mesh": [4, 3, 2], "energy_eV": -1124431.2639038214, "stress_GPa": [[5.6907, 0.0, 0.0491], [0.0, 3.7289, 0.0], [0.0491, 0.0, 0.6263]], "total_site_moment_bohr_magnetons": 0.0, "start_made_by": "relaxation in the learned potential PET-OMat", "start_angstrom": {"symbols": ["W", "W", "W", "W", "W", "W", "W", "W", "W", "W", "W", "W", "W", "W", "W", "W", "W", "W", "W", "W", "W", "W", "W", "W", "W", "W", "W", "W", "W", "W", "W", "W", "W", "W", "W", "W", "W", "W", "W", "W", "W", "W", "W", "W", "W", "W", "W", "W", "W", "W", "W", "W", "W", "W", "W", "W", "W", "W", "W", "W", "W", "W", "W", "W", "W", "W", "W", "W", "W", "W", "W", "Ir", "W", "W", "W", "W", "W", "W", "W", "W", "W", "W", "W", "W", "W", "W", "W", "W", "W", "W", "W", "W", "W", "W", "W", "W", "W", "W", "W", "W", "W", "W", "W", "W", "W", "W", "W", "W"], "cell": [[9.5064, 0.0, 0.0], [0.0, 10.020625, 0.0], [0.0, 0.0, 18.675206]], "positions": [[2.374177, 4.038373, 14.537868], [3.599736, 2.004718, 15.770978], [3.666184, 5.009886, 16.683473], [2.082136, 3.023817, 17.7104], [0.49675, 1.003023, 0.044399], [3.664372, 4.020255, 1.018134], [2.083385, 2.002467, 2.029763], [2.0812, 5.031347, 3.055544], [3.601242, 3.03084, 3.96815], [1.148618, 2.004718, 13.304759], [2.666087, -0.000502, 12.388639], [2.666217, 3.023817, 11.365337], [1.084022, 1.003665, 10.357548], [9.005025, 9.033479, 9.37815], [2.664968, 2.002467, 8.370767], [1.077999, 0.018302, 7.342079], [1.147112, 3.03084, 6.432381], [2.374177, 0.993132, 5.200265], [3.958691, 9.051403, 14.537705], [5.182627, 7.016714, 15.771391], [5.251269, -0.000327, 16.686087], [3.665644, 8.034453, 17.711688], [2.079178, 6.015009, 0.044781], [5.249728, 9.033479, 1.022382], [3.665272, 7.0122, 2.031889], [3.670355, 0.018302, 3.058452], [5.18401, 8.03168, 3.964047], [2.734345, 7.017075, 13.304026], [4.250548, 5.010206, 12.392679], [4.251718, 8.034313, 11.362613], [2.669175, 6.015009, 10.35575], [1.083982, 4.020255, 9.382397], [4.259074, 7.013411, 8.365387], [2.667154, 5.031347, 7.344987], [2.731702, 8.026713, 6.431916], [3.984657, 6.005601, 5.21416], [5.543147, 4.03841, 14.53804], [6.76859, 2.005127, 15.771754], [6.835097, 5.010268, 16.685201], [5.251043, 3.024148, 17.712487], [3.664331, 1.003665, 0.042984], [6.837055, 4.024472, 1.02494], [5.252117, 2.00405, 2.033155], [5.241239, 5.031744, 3.049138], [6.763674, 3.031779, 3.965679], [4.318248, 2.004586, 13.304289], [5.834945, -0.000587, 12.388152], [5.834887, 3.024332, 11.363369], [4.251603, 1.003023, 10.356133], [2.668283, 9.032233, 9.374131], [5.83601, 2.006295, 8.368649], [4.247228, 0.019231, 7.339644], [4.322657, 3.032449, 6.439091], [5.543493, 0.996703, 5.200759], [7.127377, 9.051728, 14.537868], [8.351681, 7.016969, 15.771812], [8.41981, -0.000587, 16.687584], [6.834927, 8.034792, 17.711724], [5.248221, 6.013887, 0.042779], [8.41809, 9.032991, 1.027463], [6.831379, 7.018453, 2.021362], [6.840464, 0.018521, 3.060865], [8.339195, 8.033908, 3.963612], [5.903073, 7.016969, 13.303926], [7.419657, 5.010268, 12.390536], [7.419827, 8.034792, 11.364013], [5.835617, 6.013626, 10.356515], [4.246343, 4.019992, 9.384379], [7.423374, 7.018453, 8.379168], [5.842278, 5.031915, 7.348932], [5.91556, 8.033908, 6.436919], [7.127377, 5.900172, 5.200265], [8.711607, 4.03841, 14.537697], [0.430106, 2.004586, 15.771449], [0.497806, 5.010206, 16.683057], [8.419866, 3.024332, 17.712368], [6.83376, 1.004491, 0.045196], [0.50201, 4.019992, 1.016152], [8.418744, 2.006295, 2.031882], [8.412477, 5.031915, 3.051598], [0.425697, 3.032449, 3.961441], [7.486165, 2.005127, 13.303984], [9.003485, -0.000327, 12.38965], [9.00371, 3.024148, 11.363249], [7.420993, 1.004491, 10.355335], [5.836663, 9.032991, 9.373069], [9.002637, 2.00405, 8.367376], [7.41429, 0.018521, 7.339666], [7.49108, 3.031779, 6.434853], [8.711261, 0.996703, 5.199772], [0.789663, 9.051403, 14.538032], [2.014009, 7.017075, 15.771712], [2.082268, -0.000502, 16.687098], [0.496636, 8.034313, 17.713123], [8.419136, 6.013626, 0.044017], [2.08007, 9.032233, 1.026401], [0.489279, 7.013411, 2.035143], [0.501127, 0.019231, 3.060887], [2.016652, 8.026713, 3.968615], [9.072127, 7.016714, 13.304346], [1.082171, 5.009886, 12.392264], [1.082709, 8.034453, 11.364049], [9.006532, 6.013887, 10.357752], [7.417698, 4.024472, 9.375592], [1.083081, 7.0122, 8.368642], [9.013515, 5.031744, 7.351393], [9.070744, 8.03168, 6.436484], [0.763697, 6.005601, 5.186371]]}, "relaxed_by_dft_angstrom": {"symbols": ["W", "W", "W", "W", "W", "W", "W", "W", "W", "W", "W", "W", "W", "W", "W", "W", "W", "W", "W", "W", "W", "W", "W", "W", "W", "W", "W", "W", "W", "W", "W", "W", "W", "W", "W", "W", "W", "W", "W", "W", "W", "W", "W", "W", "W", "W", "W", "W", "W", "W", "W", "W", "W", "W", "W", "W", "W", "W", "W", "W", "W", "W", "W", "W", "W", "W", "W", "W", "W", "W", "W", "Ir", "W", "W", "W", "W", "W", "W", "W", "W", "W", "W", "W", "W", "W", "W", "W", "W", "W", "W", "W", "W", "W", "W", "W", "W", "W", "W", "W", "W", "W", "W", "W", "W", "W", "W", "W", "W"], "cell": [[9.5064, 0.0, 0.0], [0.0, 10.020625, 0.0], [0.0, 0.0, 18.675206]], "positions": [[2.374177, 4.039815, 14.537869], [3.59426, 2.005025, 15.771876], [3.659458, 5.009552, 16.684555], [2.074519, 3.023129, 17.712148], [0.48814, 1.00304, 0.046422], [3.660347, 4.021764, 1.021137], [2.075635, 2.001665, 2.032478], [2.082703, 5.03429, 3.05721], [3.603521, 3.031802, 3.968336], [1.154093, 2.005025, 13.303861], [2.673498, 0.001283, 12.38588], [2.673835, 3.023129, 11.363589], [1.091966, 1.006134, 10.35507], [9.01392, 9.037425, 9.377087], [2.672719, 2.001665, 8.368053], [1.08549, 0.019574, 7.340171], [1.144833, 3.031802, 6.432195], [2.374177, 0.995102, 5.200266], [3.959769, 9.052325, 14.537568], [5.173853, 7.017953, 15.771913], [5.244841, -0.000202, 16.689072], [3.656953, 8.035515, 17.711572], [2.071967, 6.017198, 0.045764], [5.240834, 9.037425, 1.023444], [3.653876, 7.01371, 2.031085], [3.662863, 0.019574, 3.06036], [5.162912, 8.04007, 3.967097], [2.741355, 7.017923, 13.30347], [4.256685, 5.010844, 12.392141], [4.260111, 8.035276, 11.364097], [2.676387, 6.017198, 10.354767], [1.088007, 4.021764, 9.379394], [4.268063, 7.013305, 8.364515], [2.665651, 5.03429, 7.343321], [2.745596, 8.029252, 6.429806], [3.986222, 6.006636, 5.223527], [5.543945, 4.041155, 14.536397], [6.761011, 2.005037, 15.77124], [6.828714, 5.009937, 16.685434], [5.24343, 3.024024, 17.712434], [3.656388, 1.006134, 0.045461], [6.833987, 4.027798, 1.025356], [5.247964, 2.008919, 2.03717], [5.247272, 5.044486, 3.052169], [6.774688, 3.03789, 3.9661], [4.326135, 2.003676, 13.306403], [5.842241, -0.001158, 12.383093], [5.842794, 3.024375, 11.366289], [4.260214, 1.00304, 10.354109], [2.676998, 9.03337, 9.373591], [5.840957, 2.005243, 8.369866], [4.261586, 0.015445, 7.334371], [4.322306, 3.034936, 6.439178], [5.54541, 1.011496, 5.21074], [7.127377, 9.060238, 14.537869], [8.340324, 7.019817, 15.767483], [8.412512, -0.001158, 16.692644], [6.827052, 8.034556, 17.716653], [5.240117, 6.015594, 0.043048], [8.410028, 9.031822, 1.037416], [6.819138, 7.021993, 2.027394], [6.836199, 0.014748, 3.071592], [8.305018, 7.999033, 3.993532], [5.91443, 7.019817, 13.308254], [7.42604, 5.009937, 12.390303], [7.427702, 8.034556, 11.359084], [5.842664, 6.015832, 10.361037], [4.250696, 4.018411, 9.38678], [7.435616, 7.021993, 8.373137], [5.839191, 5.03879, 7.369115], [5.949736, 7.999033, 6.406999], [7.127377, 5.780602, 5.200266], [8.710809, 4.041155, 14.53934], [0.422219, 2.003676, 15.769334], [0.491669, 5.010844, 16.683596], [8.41196, 3.024375, 17.709448], [6.826101, 1.006642, 0.048352], [0.497657, 4.018411, 1.013751], [8.413797, 2.005243, 2.030665], [8.415563, 5.03879, 3.031416], [0.426047, 3.034936, 3.961353], [7.493742, 2.005037, 13.304497], [9.009913, -0.000202, 12.386665], [9.011323, 3.024024, 11.363303], [7.428653, 1.006642, 10.352179], [5.844726, 9.031822, 9.363116], [9.00679, 2.008919, 8.363361], [7.418554, 0.014748, 7.328939], [7.480066, 3.03789, 6.434431], [8.709344, 1.011496, 5.189791], [0.788585, 9.052325, 14.538169], [2.006999, 7.017923, 15.772267], [2.074856, 0.001283, 16.689857], [0.488243, 8.035276, 17.71164], [8.41209, 6.015832, 0.039494], [2.071356, 9.03337, 1.02694], [0.48029, 7.013305, 2.036016], [0.486768, 0.015445, 3.06616], [2.002757, 8.029252, 3.970725], [9.0809, 7.017953, 13.303824], [1.088896, 5.009552, 12.391182], [1.091401, 8.035515, 11.364165], [9.014637, 6.015594, 10.357483], [7.420767, 4.027798, 9.375175], [1.094478, 7.01371, 8.369446], [9.007482, 5.044486, 7.348362], [9.091842, 8.04007, 6.433434], [0.762132, 6.006636, 5.177004]]}}, {"cell": "clean Σ5(210) tilt boundary", "k_mesh": [4, 5, 2], "energy_eV": -873348.3189772194, "stress_GPa": [[3.3706, -0.0, -0.0], [-0.0, 5.5311, -0.2072], [-0.0, -0.2072, -0.4242]], "total_site_moment_bohr_magnetons": 0.0, "start_made_by": "relaxation in the learned potential PET-OMat", "start_angstrom": {"symbols": ["W", "W", "W", "W", "W", "W", "W", "W", "W", "W", "W", "W", "W", "W", "W", "W", "W", "W", "W", "W", "W", "W", "W", "W", "W", "W", "W", "W", "W", "W", "W", "W", "W", "W", "W", "W", "W", "W", "W", "W", "W", "W", "W", "W", "W", "W", "W", "W", "W", "W", "W", "W", "W", "W", "W", "W", "W", "W", "W", "W", "W", "W", "W", "W", "W", "W", "W", "W", "W", "W", "W", "W", "W", "W", "W", "W", "W", "W", "W", "W", "W", "W", "W", "W"], "cell": [[9.5064, 0.0, 0.0], [0.0, 7.085652, -0.0], [0.0, 3.306638, 20.520443]], "positions": [[3.970209, 3.600212, 15.519647], [0.779628, 8.123897, 16.835357], [2.358479, 5.814654, 17.08991], [0.761426, 3.705088, 18.057112], [2.355851, 8.637612, 18.879548], [0.770476, 6.485884, 19.421484], [2.352271, 4.395196, 20.117152], [0.767871, 5.997324, 0.43363], [2.354876, 3.906635, 1.129298], [0.771451, 1.754907, 1.671234], [2.345826, 6.687431, 2.49367], [0.774079, 4.577866, 3.460872], [2.364028, 2.268622, 3.715425], [8.723409, 6.792307, 5.031135], [2.373225, 8.440734, 14.781387], [0.788469, 6.260238, 14.281491], [2.377151, 4.167662, 13.43645], [0.790632, 9.103131, 12.713477], [2.374877, 6.957608, 12.073892], [0.790309, 4.85036, 11.343354], [2.374733, 2.725587, 10.60598], [0.790333, 7.666932, 9.944802], [2.374709, 5.542159, 9.207428], [0.790477, 3.434911, 8.47689], [2.375032, 1.289388, 7.837305], [0.792751, 6.224857, 7.114332], [2.372869, 4.132281, 6.269291], [0.788825, 1.951785, 5.769395], [7.139009, 3.600212, 15.519647], [3.948428, 8.123897, 16.835357], [5.527279, 5.814654, 17.08991], [3.930226, 3.705088, 18.057112], [5.524651, 8.637612, 18.879548], [3.939276, 6.485884, 19.421484], [5.521071, 4.395196, 20.117152], [3.936671, 5.997324, 0.43363], [5.523676, 3.906635, 1.129298], [3.940251, 1.754907, 1.671234], [5.514626, 6.687431, 2.49367], [3.942879, 4.577866, 3.460872], [5.532828, 2.268622, 3.715425], [2.385809, 6.792307, 5.031135], [5.542025, 8.440734, 14.781387], [3.957269, 6.260238, 14.281491], [5.545951, 4.167662, 13.43645], [3.959432, 9.103131, 12.713477], [5.543677, 6.957608, 12.073892], [3.959109, 4.85036, 11.343354], [5.543533, 2.725587, 10.60598], [3.959133, 7.666932, 9.944802], [5.543509, 5.542159, 9.207428], [3.959277, 3.434911, 8.47689], [5.543832, 1.289388, 7.837305], [3.961551, 6.224857, 7.114332], [5.541669, 4.132281, 6.269291], [3.957625, 1.951785, 5.769395], [0.801409, 3.600212, 15.519647], [7.117228, 8.123897, 16.835357], [8.696079, 5.814654, 17.08991], [7.099026, 3.705088, 18.057112], [8.693451, 8.637612, 18.879548], [7.108076, 6.485884, 19.421484], [8.689871, 4.395196, 20.117152], [7.105471, 5.997324, 0.43363], [8.692476, 3.906635, 1.129298], [7.109051, 1.754907, 1.671234], [8.683426, 6.687431, 2.49367], [7.111679, 4.577866, 3.460872], [8.701628, 2.268622, 3.715425], [5.554609, 6.792307, 5.031135], [8.710825, 8.440734, 14.781387], [7.126069, 6.260238, 14.281491], [8.714751, 4.167662, 13.43645], [7.128232, 9.103131, 12.713477], [8.712477, 6.957608, 12.073892], [7.127909, 4.85036, 11.343354], [8.712333, 2.725587, 10.60598], [7.127933, 7.666932, 9.944802], [8.712309, 5.542159, 9.207428], [7.128077, 3.434911, 8.47689], [8.712632, 1.289388, 7.837305], [7.130351, 6.224857, 7.114332], [8.710469, 4.132281, 6.269291], [7.126425, 1.951785, 5.769395]]}, "relaxed_by_dft_angstrom": {"symbols": ["W", "W", "W", "W", "W", "W", "W", "W", "W", "W", "W", "W", "W", "W", "W", "W", "W", "W", "W", "W", "W", "W", "W", "W", "W", "W", "W", "W", "W", "W", "W", "W", "W", "W", "W", "W", "W", "W", "W", "W", "W", "W", "W", "W", "W", "W", "W", "W", "W", "W", "W", "W", "W", "W", "W", "W", "W", "W", "W", "W", "W", "W", "W", "W", "W", "W", "W", "W", "W", "W", "W", "W", "W", "W", "W", "W", "W", "W", "W", "W", "W", "W", "W", "W"], "cell": [[9.5064, 0.0, 0.0], [0.0, 7.085652, 0.0], [0.0, 3.306638, 20.520443]], "positions": [[3.996915, 3.588903, 15.539296], [0.775267, 8.171619, 16.817255], [2.34788, 5.810677, 17.122332], [0.736823, 3.701571, 18.064305], [2.341086, 8.6205, 18.886133], [0.757346, 6.487982, 19.422564], [2.335511, 4.38627, 20.125752], [0.751111, 6.006249, 0.42503], [2.341746, 3.904537, 1.128218], [0.756686, 1.772019, 1.664649], [2.321223, 6.690948, 2.486477], [0.76348, 4.581842, 3.42845], [2.359667, 2.2209, 3.733527], [8.750115, 6.803617, 5.011486], [2.380183, 8.383916, 14.762069], [0.794782, 6.221426, 14.262288], [2.389247, 4.145923, 13.441897], [0.799712, 9.100869, 12.711982], [2.382005, 6.95183, 12.055969], [0.797826, 4.84338, 11.342468], [2.383155, 2.723658, 10.603787], [0.798755, 7.668861, 9.946995], [2.382226, 5.549139, 9.208314], [0.797605, 3.440689, 8.494813], [2.384112, 1.29165, 7.8388], [0.804847, 6.246596, 7.108885], [2.379182, 4.171093, 6.288494], [0.795783, 2.008603, 5.788713], [7.165715, 3.588903, 15.539296], [3.944067, 8.171619, 16.817255], [5.51668, 5.810677, 17.122332], [3.905623, 3.701571, 18.064305], [5.509886, 8.6205, 18.886133], [3.926146, 6.487982, 19.422564], [5.504311, 4.38627, 20.125752], [3.919911, 6.006249, 0.42503], [5.510546, 3.904537, 1.128218], [3.925486, 1.772019, 1.664649], [5.490023, 6.690948, 2.486477], [3.93228, 4.581842, 3.42845], [5.528467, 2.2209, 3.733527], [2.412515, 6.803617, 5.011486], [5.548983, 8.383916, 14.762069], [3.963582, 6.221426, 14.262288], [5.558047, 4.145923, 13.441897], [3.968512, 9.100869, 12.711982], [5.550805, 6.95183, 12.055969], [3.966626, 4.84338, 11.342468], [5.551955, 2.723658, 10.603787], [3.967555, 7.668861, 9.946995], [5.551026, 5.549139, 9.208314], [3.966405, 3.440689, 8.494813], [5.552912, 1.29165, 7.8388], [3.973647, 6.246596, 7.108885], [5.547982, 4.171093, 6.288494], [3.964583, 2.008603, 5.788713], [0.828115, 3.588903, 15.539296], [7.112867, 8.171619, 16.817255], [8.68548, 5.810677, 17.122332], [7.074423, 3.701571, 18.064305], [8.678686, 8.6205, 18.886133], [7.094946, 6.487982, 19.422564], [8.673111, 4.38627, 20.125752], [7.088711, 6.006249, 0.42503], [8.679346, 3.904537, 1.128218], [7.094286, 1.772019, 1.664649], [8.658823, 6.690948, 2.486477], [7.10108, 4.581842, 3.42845], [8.697267, 2.2209, 3.733527], [5.581315, 6.803617, 5.011486], [8.717783, 8.383916, 14.762069], [7.132382, 6.221426, 14.262288], [8.726847, 4.145923, 13.441897], [7.137312, 9.100869, 12.711982], [8.719605, 6.95183, 12.055969], [7.135426, 4.84338, 11.342468], [8.720755, 2.723658, 10.603787], [7.136355, 7.668861, 9.946995], [8.719826, 5.549139, 9.208314], [7.135205, 3.440689, 8.494813], [8.721712, 1.29165, 7.8388], [7.142447, 6.246596, 7.108885], [8.716782, 4.171093, 6.288494], [7.133383, 2.008603, 5.788713]]}}, {"cell": "Σ5(210) tilt boundary with one Ir", "site": "in place of one W, 0.2 Å from site 2, 12 neighbours at 2.57–3.20 Å and the next at 4.22", "energy_from_the_grain_eV": -2.347, "k_mesh": [4, 5, 2], "energy_eV": -874901.2716035822, "stress_GPa": [[4.371, 0.0024, -0.0856], [0.0024, 5.3382, 0.3367], [-0.0856, 0.3367, 0.4657]], "total_site_moment_bohr_magnetons": 0.0, "start_made_by": "relaxation in the learned potential PET-OMat", "start_angstrom": {"symbols": ["W", "W", "W", "W", "W", "W", "W", "W", "W", "W", "W", "W", "W", "W", "W", "W", "W", "W", "W", "W", "W", "W", "W", "W", "W", "W", "W", "W", "W", "W", "W", "W", "W", "W", "W", "W", "W", "W", "W", "W", "W", "W", "W", "W", "W", "W", "W", "W", "W", "W", "W", "W", "W", "W", "W", "W", "W", "W", "W", "W", "W", "W", "W", "W", "W", "W", "W", "W", "Ir", "W", "W", "W", "W", "W", "W", "W", "W", "W", "W", "W", "W", "W", "W", "W"], "cell": [[9.5064, 0.0, 0.0], [0.0, 7.085652, 0.0], [0.0, 3.306638, 20.520443]], "positions": [[4.008636, 3.582843, 15.542183], [0.774802, 8.179795, 16.828453], [2.346283, 5.820534, 17.126268], [0.727372, 3.718164, 18.079316], [2.337086, 8.638676, 18.896485], [0.752353, 6.508597, 19.448115], [2.336563, 4.41185, 20.132559], [0.744002, 6.033261, 0.451489], [2.330199, 3.937543, 1.145482], [0.75728, 1.806403, 1.685177], [2.328904, 6.75616, 2.474534], [0.760304, 4.723953, 3.531863], [2.356935, 2.309453, 3.73669], [8.749987, 6.850466, 5.040615], [2.384616, 8.361256, 14.765361], [0.799296, 6.200427, 14.268137], [2.395132, 4.117906, 13.443051], [0.804384, 9.070022, 12.711599], [2.386028, 6.918914, 12.056444], [0.80147, 4.808629, 11.339009], [2.387799, 2.684959, 10.604332], [0.802436, 7.628005, 9.937032], [2.386158, 5.509204, 9.201959], [0.801677, 3.395497, 8.487212], [2.390422, 1.248124, 7.835981], [0.804567, 6.198864, 7.078287], [2.375806, 4.127034, 6.298133], [0.794309, 1.978031, 5.770111], [7.173454, 3.582283, 15.550303], [3.946422, 8.181637, 16.826738], [5.517103, 5.820879, 17.125692], [3.901613, 3.717834, 18.069713], [5.512818, 8.638896, 18.896302], [3.924431, 6.508192, 19.433387], [5.499908, 4.412061, 20.13205], [3.918336, 6.031088, 0.425687], [5.519655, 3.937674, 1.144001], [3.924509, 1.813123, 1.680887], [5.478431, 6.756279, 2.473777], [3.932917, 4.628984, 3.433407], [5.532744, 2.309345, 3.736739], [2.399223, 6.827689, 5.008581], [5.554767, 8.361392, 14.7654], [3.968603, 6.200895, 14.269019], [5.565473, 4.117879, 13.442871], [3.973689, 9.069789, 12.711724], [5.556114, 6.918967, 12.056494], [3.971186, 4.809323, 11.338608], [5.55692, 2.684926, 10.60421], [3.971967, 7.62766, 9.939684], [5.55581, 5.509373, 9.202221], [3.970425, 3.395356, 8.494638], [5.55427, 1.24825, 7.835268], [3.976809, 6.199455, 7.08779], [5.55871, 4.126416, 6.2982], [3.966695, 1.977291, 5.77171], [0.84424, 3.581979, 15.550883], [7.117809, 8.181245, 16.828372], [8.685012, 5.819931, 17.136816], [7.077514, 3.718525, 18.078684], [8.678125, 8.63698, 18.90763], [7.096925, 6.508768, 19.447436], [8.671819, 4.419255, 20.157474], [7.092954, 6.033613, 0.451101], [8.678545, 3.9471, 1.185656], [7.091093, 1.806766, 1.683753], [8.65654, 6.76947, 2.497963], [7.105124, 4.71936, 3.519908], [8.698213, 2.376182, 3.730126], [5.596327, 6.826355, 5.00763], [8.722991, 8.363267, 14.76515], [7.13803, 6.200435, 14.268672], [8.733694, 4.118791, 13.447258], [7.142973, 9.069934, 12.711617], [8.724232, 6.918992, 12.055179], [7.14102, 4.80872, 11.339075], [8.725617, 2.685757, 10.601581], [7.141365, 7.62796, 9.937139], [8.724325, 5.509842, 9.197444], [7.139407, 3.395481, 8.487372], [8.725147, 1.259142, 7.822031], [7.148527, 6.198991, 7.079557], [8.719802, 4.133507, 6.279972], [7.140293, 1.977602, 5.768273]]}, "relaxed_by_dft_angstrom": {"symbols": ["W", "W", "W", "W", "W", "W", "W", "W", "W", "W", "W", "W", "W", "W", "W", "W", "W", "W", "W", "W", "W", "W", "W", "W", "W", "W", "W", "W", "W", "W", "W", "W", "W", "W", "W", "W", "W", "W", "W", "W", "W", "W", "W", "W", "W", "W", "W", "W", "W", "W", "W", "W", "W", "W", "W", "W", "W", "W", "W", "W", "W", "W", "W", "W", "W", "W", "W", "W", "Ir", "W", "W", "W", "W", "W", "W", "W", "W", "W", "W", "W", "W", "W", "W", "W"], "cell": [[9.5064, 0.0, 0.0], [0.0, 7.085652, 0.0], [0.0, 3.306638, 20.520443]], "positions": [[4.176948, 3.57582, 15.569787], [0.728832, 8.176323, 16.816129], [2.271381, 5.857994, 17.127741], [0.555727, 3.739076, 18.079198], [2.220392, 8.675117, 18.880268], [0.634862, 6.541008, 19.447264], [2.197863, 4.444341, 20.129106], [0.602688, 6.055836, 0.453354], [2.211702, 3.955177, 1.131686], [0.63916, 1.837949, 1.695501], [2.128927, 6.765668, 2.480231], [0.758857, 4.760756, 4.043352], [2.329011, 2.339825, 3.716705], [8.88372, 6.86297, 5.015165], [2.42651, 8.349008, 14.75027], [0.843031, 6.169273, 14.267955], [2.485177, 4.094048, 13.436328], [0.87549, 9.049474, 12.705726], [2.453188, 6.895889, 12.052877], [0.870907, 4.787601, 11.334247], [2.462974, 2.663011, 10.601316], [0.875921, 7.606463, 9.932696], [2.459537, 5.486832, 9.198317], [0.874355, 3.375027, 8.484544], [2.464159, 1.229208, 7.829171], [0.890594, 6.173112, 7.062304], [2.44281, 4.093221, 6.298745], [0.858507, 1.931251, 5.771455], [7.356752, 3.579593, 15.574443], [3.89704, 8.17371, 16.81661], [5.440751, 5.855421, 17.124523], [3.726134, 3.74252, 18.063973], [5.3906, 8.678196, 18.877497], [3.806514, 6.538259, 19.427781], [5.367796, 4.447705, 20.125516], [3.777754, 6.061776, 0.421935], [5.398834, 3.973599, 1.127638], [3.808756, 1.833419, 1.669174], [5.300289, 6.790524, 2.474937], [3.859391, 4.651534, 3.387916], [5.489318, 2.350997, 3.720648], [2.596659, 6.844265, 4.984953], [5.59843, 8.350716, 14.754747], [4.013043, 6.176498, 14.264959], [5.656232, 4.094414, 13.435822], [4.044881, 9.052184, 12.705692], [5.62163, 6.897338, 12.055575], [4.038301, 4.791153, 11.336639], [5.631318, 2.663423, 10.598969], [4.046338, 7.606259, 9.933975], [5.627526, 5.490256, 9.2024], [4.04365, 3.378221, 8.492562], [5.636285, 1.231052, 7.823856], [4.065955, 6.174405, 7.08494], [5.624142, 4.092348, 6.30367], [4.025772, 1.943436, 5.773886], [1.009535, 3.582283, 15.579123], [7.06942, 8.174717, 16.820015], [8.611854, 5.859881, 17.1387], [6.901375, 3.743959, 18.07], [8.559455, 8.675187, 18.895325], [6.97711, 6.542468, 19.448343], [8.537793, 4.453829, 20.144999], [6.950687, 6.062101, 0.444073], [8.56622, 3.989758, 1.167879], [6.98248, 1.849366, 1.68714], [8.453042, 6.799717, 2.478982], [7.068067, 4.68727, 3.460911], [8.686464, 2.466529, 3.724857], [5.760024, 6.790084, 4.984067], [8.766267, 8.347906, 14.751211], [7.181887, 6.17077, 14.2703], [8.824275, 4.092922, 13.433124], [7.215094, 9.049751, 12.706917], [8.791176, 6.894901, 12.049008], [7.209686, 4.789507, 11.339595], [8.79903, 2.66546, 10.597749], [7.215674, 7.605886, 9.933494], [8.799002, 5.486926, 9.188768], [7.210608, 3.374328, 8.48774], [8.796796, 1.240123, 7.814761], [7.240334, 6.17394, 7.083548], [8.773016, 4.093147, 6.289961], [7.195783, 1.934237, 5.747463]]}}, {"cell": "Σ5(210) tilt boundary with one Ir", "site": "in place of one W, 0.1 Å from site 4, 12 neighbours at 2.53–3.21 Å and the next at 4.07", "energy_from_the_grain_eV": -2.096, "k_mesh": [4, 5, 2], "energy_eV": -874901.0286153042, "stress_GPa": [[3.9472, -0.0283, -0.3946], [-0.0283, 5.5879, 0.5538], [-0.3946, 0.5538, -0.2601]], "total_site_moment_bohr_magnetons": 0.0, "start_made_by": "relaxation in the learned potential PET-OMat", "start_angstrom": {"symbols": ["W", "W", "W", "Ir", "W", "W", "W", "W", "W", "W", "W", "W", "W", "W", "W", "W", "W", "W", "W", "W", "W", "W", "W", "W", "W", "W", "W", "W", "W", "W", "W", "W", "W", "W", "W", "W", "W", "W", "W", "W", "W", "W", "W", "W", "W", "W", "W", "W", "W", "W", "W", "W", "W", "W", "W", "W", "W", "W", "W", "W", "W", "W", "W", "W", "W", "W", "W", "W", "W", "W", "W", "W", "W", "W", "W", "W", "W", "W", "W", "W", "W", "W", "W", "W"], "cell": [[9.5064, 0.0, 0.0], [0.0, 7.085652, 0.0], [0.0, 3.306638, 20.520443]], "positions": [[4.032661, 3.574067, 15.560941], [0.780647, 8.028402, 16.831731], [2.371194, 5.689822, 16.571522], [0.760333, 3.604222, 18.169606], [2.353178, 8.54745, 18.899113], [0.771851, 6.393569, 19.395077], [2.356406, 4.33837, 20.155786], [0.768207, 5.948991, 0.440512], [2.352813, 3.856581, 1.125619], [0.770218, 1.734756, 1.678653], [2.346741, 6.661585, 2.491936], [0.774392, 4.562255, 3.429977], [2.364928, 2.211033, 3.747487], [8.739441, 6.812772, 5.020645], [2.375371, 8.452002, 14.794239], [0.791351, 6.283861, 14.245722], [2.378338, 4.213258, 13.512929], [0.794126, 9.168112, 12.750472], [2.376877, 7.017952, 12.066539], [0.792556, 4.89884, 11.377449], [2.375629, 2.783594, 10.630979], [0.793465, 7.726442, 9.963334], [2.375207, 5.597695, 9.229902], [0.79217, 3.488234, 8.513491], [2.377981, 1.335647, 7.857518], [0.797148, 6.288356, 7.130652], [2.375031, 4.204928, 6.299706], [0.792004, 2.039448, 5.807767], [7.097309, 3.574067, 15.560941], [3.934618, 8.080624, 16.837175], [5.527592, 5.713517, 17.214656], [3.884634, 3.631921, 18.098728], [5.523418, 8.575932, 18.887153], [3.936241, 6.412216, 19.424747], [5.521407, 4.329665, 20.139204], [3.937687, 5.953186, 0.429479], [5.525051, 3.863331, 1.134412], [3.94631, 1.73393, 1.68927], [5.513533, 6.658869, 2.496098], [3.942994, 4.566358, 3.446408], [5.533847, 2.216468, 3.74987], [2.390529, 6.812772, 5.020645], [5.545204, 8.423063, 14.787884], [3.961613, 6.284439, 14.247299], [5.550348, 4.208287, 13.455703], [3.960395, 9.160965, 12.730983], [5.54537, 7.014807, 12.058641], [3.956205, 4.898027, 11.363319], [5.546665, 2.781024, 10.623288], [3.961989, 7.723706, 9.95987], [5.545756, 5.595707, 9.226205], [3.959699, 3.48686, 8.511512], [5.547326, 1.334293, 7.856042], [3.964774, 6.28633, 7.125766], [5.544551, 4.203767, 6.299866], [3.95954, 2.037126, 5.808179], [0.811785, 3.546051, 15.652304], [7.133076, 8.080624, 16.837175], [8.683989, 5.689822, 16.571522], [7.142431, 3.631921, 18.098728], [8.693658, 8.54745, 18.899113], [7.113861, 6.412216, 19.424747], [8.686408, 4.33837, 20.155786], [7.105127, 5.953186, 0.429479], [8.697288, 3.856581, 1.125619], [7.100526, 1.73393, 1.68927], [8.680325, 6.661585, 2.491936], [7.112189, 4.566358, 3.446408], [8.702765, 2.211033, 3.747487], [5.564985, 6.816313, 5.023757], [8.715036, 8.452002, 14.794239], [7.127489, 6.284439, 14.247299], [8.722358, 4.213258, 13.512929], [7.134257, 9.160965, 12.730983], [8.713863, 7.017952, 12.066539], [7.135307, 4.898027, 11.363319], [8.717701, 2.783594, 10.630979], [7.131341, 7.723706, 9.95987], [8.716305, 5.597695, 9.229902], [7.131041, 3.48686, 8.511512], [8.716671, 1.335647, 7.857518], [7.135922, 6.28633, 7.125766], [8.714071, 4.204928, 6.299706], [7.130868, 2.037126, 5.808179]]}, "relaxed_by_dft_angstrom": {"symbols": ["W", "W", "W", "Ir", "W", "W", "W", "W", "W", "W", "W", "W", "W", "W", "W", "W", "W", "W", "W", "W", "W", "W", "W", "W", "W", "W", "W", "W", "W", "W", "W", "W", "W", "W", "W", "W", "W", "W", "W", "W", "W", "W", "W", "W", "W", "W", "W", "W", "W", "W", "W", "W", "W", "W", "W", "W", "W", "W", "W", "W", "W", "W", "W", "W", "W", "W", "W", "W", "W", "W", "W", "W", "W", "W", "W", "W", "W", "W", "W", "W", "W", "W", "W", "W"], "cell": [[9.5064, 0.0, 0.0], [0.0, 7.085652, 0.0], [0.0, 3.306638, 20.520443]], "positions": [[4.060229, 3.584292, 15.562356], [0.771025, 7.995944, 16.830218], [2.390476, 5.667196, 16.488227], [0.74536, 3.593919, 18.15956], [2.316739, 8.521335, 18.900654], [0.732928, 6.37158, 19.420797], [2.309097, 4.319906, 20.157761], [0.71807, 5.927232, 0.442762], [2.306242, 3.8302, 1.130289], [0.72451, 1.699917, 1.683391], [2.263638, 6.63766, 2.491117], [0.743393, 4.538525, 3.420713], [2.346395, 2.202412, 3.755946], [8.829837, 6.823616, 5.008967], [2.386287, 8.494112, 14.792179], [0.803875, 6.317948, 14.250963], [2.390616, 4.229915, 13.502422], [0.812721, 9.179978, 12.744012], [2.397411, 7.033672, 12.068221], [0.817092, 4.920368, 11.372143], [2.40139, 2.800711, 10.628943], [0.82001, 7.74249, 9.96141], [2.400388, 5.615731, 9.227337], [0.81877, 3.50694, 8.513324], [2.409021, 1.353736, 7.858784], [0.84236, 6.304743, 7.128694], [2.397742, 4.222824, 6.299134], [0.815486, 2.055723, 5.812232], [7.134424, 3.582712, 15.53717], [3.92111, 8.07136, 16.854805], [5.504363, 5.669145, 17.23415], [3.842311, 3.599092, 18.12141], [5.483492, 8.542269, 18.903524], [3.900394, 6.387664, 19.439252], [5.472002, 4.302161, 20.158104], [3.885891, 5.925371, 0.444357], [5.481645, 3.838294, 1.149668], [3.896973, 1.701224, 1.702046], [5.431449, 6.633412, 2.510529], [3.913032, 4.532257, 3.451065], [5.519797, 2.210612, 3.755489], [2.499924, 6.81762, 5.007626], [5.558659, 8.465673, 14.799142], [3.97342, 6.325826, 14.256367], [5.567601, 4.233232, 13.464637], [3.980255, 9.175541, 12.734899], [5.566142, 7.028453, 12.066727], [3.981592, 4.918484, 11.365004], [5.57007, 2.799938, 10.628216], [3.98863, 7.741973, 9.963293], [5.570099, 5.61365, 9.223479], [3.986479, 3.50746, 8.510744], [5.579278, 1.354658, 7.859925], [4.010324, 6.307934, 7.136331], [5.566201, 4.222642, 6.293469], [3.985514, 2.05467, 5.811795], [0.815529, 3.534581, 15.634536], [7.125741, 8.049272, 16.854474], [8.680598, 5.666478, 16.49233], [7.046724, 3.581504, 18.109836], [8.667366, 8.533803, 18.888543], [7.074229, 6.38124, 19.426712], [8.639346, 4.320234, 20.133247], [7.05825, 5.924829, 0.437492], [8.652805, 3.832344, 1.120571], [7.061133, 1.698378, 1.694515], [8.606716, 6.638123, 2.489051], [7.082273, 4.533595, 3.442719], [8.685347, 2.203632, 3.751798], [5.655156, 6.824103, 5.022604], [8.724443, 8.489225, 14.79222], [7.142588, 6.324619, 14.250666], [8.745209, 4.230467, 13.493546], [7.150876, 9.172795, 12.728446], [8.738306, 7.033443, 12.066171], [7.155802, 4.918438, 11.363592], [8.741043, 2.800284, 10.627601], [7.156702, 7.740772, 9.960717], [8.74107, 5.616368, 9.226314], [7.156849, 3.507205, 8.509584], [8.74882, 1.353401, 7.859337], [7.181799, 6.306879, 7.132252], [8.733979, 4.22445, 6.299899], [7.154637, 2.05506, 5.810168]]}}, {"cell": "Σ5(210) tilt boundary with one Ir", "site": "in place of one W, 0.1 Å from site 1, 12 neighbours at 2.52–3.18 Å and the next at 4.12", "energy_from_the_grain_eV": -2.027, "k_mesh": [4, 5, 2], "energy_eV": -874900.9550109082, "stress_GPa": [[3.674, -0.0088, -0.164], [-0.0088, 6.0185, 0.1564], [-0.164, 0.1564, 0.258]], "total_site_moment_bohr_magnetons": 0.0, "start_made_by": "relaxation in the learned potential PET-OMat", "start_angstrom": {"symbols": ["W", "W", "W", "W", "W", "W", "W", "W", "W", "W", "W", "W", "W", "W", "W", "W", "W", "W", "W", "W", "W", "W", "W", "W", "W", "W", "W", "W", "Ir", "W", "W", "W", "W", "W", "W", "W", "W", "W", "W", "W", "W", "W", "W", "W", "W", "W", "W", "W", "W", "W", "W", "W", "W", "W", "W", "W", "W", "W", "W", "W", "W", "W", "W", "W", "W", "W", "W", "W", "W", "W", "W", "W", "W", "W", "W", "W", "W", "W", "W", "W", "W", "W", "W", "W"], "cell": [[9.5064, 0.0, 0.0], [0.0, 7.085652, 0.0], [0.0, 3.306638, 20.520443]], "positions": [[4.063295, 3.574658, 15.560991], [0.776702, 8.136454, 16.819546], [2.358792, 5.769769, 17.109971], [0.790413, 3.669431, 18.086245], [2.354618, 8.587106, 18.889185], [0.769663, 6.458969, 19.418021], [2.352607, 4.362828, 20.142895], [0.766894, 5.983011, 0.42755], [2.356251, 3.884821, 1.13058], [0.766849, 1.754384, 1.666905], [2.344733, 6.676946, 2.492417], [0.773511, 4.574828, 3.431732], [2.365047, 2.214303, 3.73791], [8.737252, 6.808262, 5.014121], [2.376404, 8.422594, 14.780747], [0.794326, 6.234321, 14.270236], [2.381548, 4.180293, 13.500977], [0.793018, 9.13146, 12.732329], [2.37657, 6.984024, 12.070427], [0.801918, 4.872106, 11.352323], [2.377865, 2.752701, 10.627354], [0.793242, 7.696901, 9.959149], [2.376956, 5.572415, 9.2233], [0.792439, 3.46326, 8.504561], [2.378526, 1.313498, 7.852183], [0.796669, 6.267556, 7.12076], [2.375751, 4.187493, 6.296776], [0.791542, 2.023891, 5.797341], [7.149385, 3.55099, 15.497049], [3.953392, 8.136454, 16.819546], [5.535897, 5.791933, 17.081001], [3.899054, 3.669431, 18.086245], [5.522646, 8.601097, 18.881606], [3.942839, 6.458969, 19.418021], [5.528368, 4.362391, 20.110517], [3.93832, 5.983011, 0.42755], [5.527211, 3.884523, 1.122868], [3.942387, 1.754384, 1.666905], [5.517756, 6.677347, 2.484153], [3.944074, 4.574828, 3.431732], [5.535467, 2.21527, 3.736482], [2.396185, 6.80847, 5.019296], [5.555407, 8.392151, 14.774863], [3.957176, 6.234321, 14.270236], [5.549636, 4.176285, 13.453032], [3.964034, 9.13146, 12.732329], [5.544801, 6.976785, 12.075388], [3.951994, 4.872106, 11.352323], [5.545441, 2.751353, 10.621475], [3.962488, 7.696901, 9.959149], [5.545611, 5.572617, 9.223901], [3.960702, 3.46326, 8.504561], [5.547833, 1.312191, 7.850709], [3.966428, 6.267556, 7.12076], [5.54513, 4.187848, 6.296608], [3.961266, 2.023891, 5.797341], [0.729075, 3.574658, 15.560991], [7.118247, 8.100034, 16.827703], [8.688087, 5.791933, 17.081001], [7.097933, 3.653066, 18.005551], [8.692991, 8.601097, 18.881606], [7.109451, 6.452561, 19.411881], [8.683246, 4.362391, 20.110517], [7.105807, 5.988285, 0.412212], [8.691691, 3.884523, 1.122868], [7.107818, 1.754774, 1.663038], [8.67811, 6.677347, 2.484153], [7.111992, 4.575242, 3.426353], [8.701027, 2.21527, 3.736482], [5.561518, 6.808262, 5.014121], [8.703802, 8.392151, 14.774863], [7.128951, 6.216809, 14.276702], [8.71986, 4.176285, 13.453032], [7.131726, 9.125155, 12.725336], [8.71474, 6.976785, 12.075388], [7.130156, 4.868682, 11.360386], [8.71669, 2.751353, 10.621475], [7.131065, 7.694514, 9.962403], [8.714702, 5.572617, 9.223901], [7.12977, 3.462198, 8.507155], [8.715619, 1.312191, 7.850709], [7.134748, 6.266689, 7.118659], [8.712772, 4.187848, 6.296608], [7.129604, 2.02266, 5.797445]]}, "relaxed_by_dft_angstrom": {"symbols": ["W", "W", "W", "W", "W", "W", "W", "W", "W", "W", "W", "W", "W", "W", "W", "W", "W", "W", "W", "W", "W", "W", "W", "W", "W", "W", "W", "W", "Ir", "W", "W", "W", "W", "W", "W", "W", "W", "W", "W", "W", "W", "W", "W", "W", "W", "W", "W", "W", "W", "W", "W", "W", "W", "W", "W", "W", "W", "W", "W", "W", "W", "W", "W", "W", "W", "W", "W", "W", "W", "W", "W", "W", "W", "W", "W", "W", "W", "W", "W", "W", "W", "W", "W", "W"], "cell": [[9.5064, 0.0, 0.0], [0.0, 7.085652, 0.0], [0.0, 3.306638, 20.520443]], "positions": [[4.089704, 3.578101, 15.558888], [0.77338, 8.142404, 16.820961], [2.357436, 5.776505, 17.102422], [0.799661, 3.668241, 18.092083], [2.35231, 8.579565, 18.891795], [0.768146, 6.456744, 19.422221], [2.349088, 4.353768, 20.140174], [0.760405, 5.975403, 0.429579], [2.350706, 3.876126, 1.134105], [0.762699, 1.746502, 1.667744], [2.329451, 6.670232, 2.494639], [0.768957, 4.561828, 3.430371], [2.364204, 2.208342, 3.741388], [8.761466, 6.808203, 5.011684], [2.375772, 8.437501, 14.780756], [0.798117, 6.239457, 14.28275], [2.380637, 4.17938, 13.501939], [0.789752, 9.133632, 12.733106], [2.378917, 6.988497, 12.073294], [0.802931, 4.876314, 11.353515], [2.380396, 2.756678, 10.62668], [0.797228, 7.699266, 9.959415], [2.380654, 5.576706, 9.223079], [0.79925, 3.467373, 8.50163], [2.384093, 1.316904, 7.856213], [0.806119, 6.269658, 7.122134], [2.380131, 4.186369, 6.301803], [0.797828, 2.025421, 5.798208], [7.123956, 3.565667, 15.469876], [3.952659, 8.142127, 16.821499], [5.538043, 5.787743, 17.096076], [3.890264, 3.668794, 18.087435], [5.519968, 8.594854, 18.885235], [3.937044, 6.456878, 19.421574], [5.526034, 4.359649, 20.104237], [3.933079, 5.976531, 0.428666], [5.521408, 3.877827, 1.125765], [3.935521, 1.746355, 1.667331], [5.506501, 6.667953, 2.487063], [3.940802, 4.563226, 3.429235], [5.535128, 2.2091, 3.738836], [2.415777, 6.811891, 5.02031], [5.564637, 8.416306, 14.777559], [3.951412, 6.237844, 14.282472], [5.545581, 4.177042, 13.432574], [3.967237, 9.132594, 12.732279], [5.549955, 6.977412, 12.078518], [3.956331, 4.876167, 11.352481], [5.548867, 2.75114, 10.615116], [3.965579, 7.69897, 9.959169], [5.549071, 5.576067, 9.221314], [3.963398, 3.467484, 8.501748], [5.55293, 1.313947, 7.849328], [3.973763, 6.269772, 7.123086], [5.549876, 4.190595, 6.295782], [3.966298, 2.026873, 5.798535], [0.697977, 3.57166, 15.558049], [7.117612, 8.084872, 16.847092], [8.683499, 5.785572, 17.097295], [7.101644, 3.644822, 17.9929], [8.692997, 8.59359, 18.886299], [7.105506, 6.449801, 19.420119], [8.676339, 4.358497, 20.105637], [7.099617, 5.987515, 0.41489], [8.685224, 3.877186, 1.125385], [7.102516, 1.746427, 1.662237], [8.663582, 6.668024, 2.48576], [7.107951, 4.565842, 3.416896], [8.699834, 2.209589, 3.738876], [5.568444, 6.808644, 5.013051], [8.688416, 8.422677, 14.779759], [7.128109, 6.239789, 14.267299], [8.718644, 4.178972, 13.441644], [7.131345, 9.12474, 12.714361], [8.714973, 6.978843, 12.080496], [7.133715, 4.869693, 11.35427], [8.719254, 2.751757, 10.616634], [7.13491, 7.694847, 9.959955], [8.719698, 5.576388, 9.221775], [7.135001, 3.466168, 8.501892], [8.722164, 1.314031, 7.849493], [7.143392, 6.26938, 7.114202], [8.717644, 4.190519, 6.295514], [7.134963, 2.025712, 5.797265]]}}], "run_times": ["r²SCAN equation of state in the DFT code (1 atoms): 12 s on 16 vCPUs (Intel Xeon).", "vibrations with the learned potential PET-OMat (128 atoms): 84 s on 16 vCPUs (AMD EPYC).", "search for sites, and vibrations, with the learned potential PET-OMat, 4 runs (84 to 128 atoms): 83 to 180 s each on 16 vCPUs (AMD EPYC, Intel Xeon).", "r²SCAN relaxation, 9 runs (84 to 128 atoms): 60 to 1,951 s each on 16 vCPUs (AMD EPYC, Intel Xeon).", "search for the boundary's structure with the learned potential PET-OMat, 3 runs (84 to 108 atoms): 39 to 58 s each on 16 vCPUs (AMD EPYC, Intel Xeon).", "r²SCAN relaxation, 3 runs (96 atoms): 114 to 325 s each on 60 vCPUs (AMD EPYC)."]}